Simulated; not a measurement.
{"series": "C in place of an atom near conductors' faces", "what_changes": "the face and the site", "about": "These values are gathered from the members' own records, and the series may have further members that aren't given here. A pair of members is compared in the methods that have both. The methods disagree on it if two put it in opposite orders, each by more than any stated margin, and it's otherwise too close to tell if one is within that margin. Signs are counted likewise. A percentage is null where the mean size is within the margin. Agreement between methods doesn't show that they're right.", "quantities": [{"quantity": "the formation energy at the inner site, in eV", "methods_and_checks": ["Plane-wave PAW DFT in VASP 6.6.1, with its usual datasets at 450 eV. rev-vdW-DF2 made the structures, from the proposals of the learned potential PET-MAD. RPBE, BEEF-vdW and r²SCAN+rVV10 are single points on those, with all lengths scaled to each one's own lattice. The face is an ideal one, in a small cell with no other defect, and energies are electronic unless they say otherwise. The outer site is that element's outermost, and the inner one the deepest that was calculated on the same sublattice, each with its depth under the face's outermost atoms. B, C, N, O, P, S, the halogens, Ga, As, In and Sb are counted from their hydrides less H2, H from H2, Mn from its free atom, and the rest from their solids. Our check against measurements, mostly quoted ones, had only lone atoms in pure metals, with no halogen and only two on a lattice site. It added the interstitials' zero-point energies. For the deepest H's energy against the enthalpy of solution in the bulk, in 14 cases (H), rev-vdW-DF2 was off by a mean 0.11 eV (24% of their mean size), and by 21% in the changes between them, which met our mark. The first figure is 42% in RPBE, 52% in BEEF-vdW and 23% in r²SCAN+rVV10. For the face's state against the deepest, beside the enthalpy of segregation, in 15 cases (C, S, Si and H), rev-vdW-DF2 was off by a mean 0.29 eV (23% of their mean size), and by 56% in the changes between them, which missed our mark. The first figure is 25% in RPBE, 25% in BEEF-vdW and 30% in r²SCAN+rVV10. Those on a lattice site were off by 0.70 eV (50%) and 0.75 eV (79%), against measurements that we had marked beforehand as weak."], "members": [{"member": "Al at 0.0 and 4.1 Å in CoAl(110)", "note": "At 0.0 Å the guest lies 0.9 Å off the site, beside or over the vacancy, rather than in it. At 4.1 Å the guest lies 1.0 Å off the site, beside or over the vacancy, rather than in it. The state at 0.0 Å has one of the film's atoms 1.4 Å off its site, so its energy includes that rearrangement.", "rev-vdW-DF2": 4.82, "RPBE": 5.16, "BEEF-vdW": 5.13, "r²SCAN+rVV10": 5.51}, {"member": "Al at 0.0 and 4.2 Å in NiAl(110)", "note": "At 0.0 Å the guest lies 1.0 Å off the site, beside or over the vacancy, rather than in it. At 4.2 Å the guest lies 1.1 Å off the site, beside or over the vacancy, rather than in it. The state at 2.1 Å isn't the lowest that was found. A structure with one of the film's atoms moved by over 1.5 Å lies 0.48 eV lower, in rev-vdW-DF2 on the structures' mesh, and such structures weren't sought for themselves. The state at 4.2 Å isn't the lowest that was found. A structure with one of the film's atoms moved by over 1.5 Å lies 0.47 eV lower, in rev-vdW-DF2 on the structures' mesh, and such structures weren't sought for themselves.", "rev-vdW-DF2": 5.24, "RPBE": 5.54, "BEEF-vdW": 5.48, "r²SCAN+rVV10": 5.77}, {"member": "Al at 0.0 and 4.2 Å in RuAl(110)", "note": "At 0.0 Å the guest lies 1.1 Å off the site, beside or over the vacancy, rather than in it. At 4.2 Å the guest lies 1.2 Å off the site, beside or over the vacancy, rather than in it. The state at 2.1 Å isn't the lowest that was found. A structure with one of the film's atoms moved by over 1.5 Å lies 0.97 eV lower, in rev-vdW-DF2 on the structures' mesh, and such structures weren't sought for themselves.", "rev-vdW-DF2": 4.74, "RPBE": 5.05, "BEEF-vdW": 4.95, "r²SCAN+rVV10": 5.19}, {"member": "Al at 0.0 and 4.3 Å in RhAl(110)", "note": "At 0.0 Å the guest lies 1.2 Å off the site, beside or over the vacancy, rather than in it. At 4.3 Å the guest lies 1.2 Å off the site, beside or over the vacancy, rather than in it. The state at 2.2 Å may be a magnet, as its test with spin gave no usable energy.", "rev-vdW-DF2": 6.27, "RPBE": 6.54, "BEEF-vdW": 6.46, "r²SCAN+rVV10": 6.87}, {"member": "Al at 0.0 and 4.7 Å in θ-CuAl₂(001)", "note": "At 0.0 Å the guest lies 2.1 Å off the site, beside or over the vacancy, rather than in it. At 4.7 Å the guest lies 1.4 Å off the site, beside or over the vacancy, rather than in it. The state at 2.3 Å has a whole plane of the film shifted sideways by 0.3 Å, so its energy may depend on the slab's size. The state at 2.3 Å isn't the lowest that was found. A structure with one of the film's atoms moved by over 1.5 Å lies 0.66 eV lower, in rev-vdW-DF2 on the structures' mesh, and such structures weren't sought for themselves.", "rev-vdW-DF2": 3.5, "RPBE": 3.9, "BEEF-vdW": 3.63, "r²SCAN+rVV10": 3.76}, {"member": "Al at 0.0 and 4.9 Å in Al₃Sc(111)", "note": "At 0.0 Å the guest lies 2.2 Å off the site, beside or over the vacancy, rather than in it. At 4.9 Å the guest lies 2.2 Å off the site, beside or over the vacancy, rather than in it. The state at 0.0 Å may be a magnet, as its test with spin gave no usable energy.", "rev-vdW-DF2": 3.22, "RPBE": 3.56, "BEEF-vdW": 3.5, "r²SCAN+rVV10": 3.55}, {"member": "Al at 0.0 and 5.3 Å in Al₃Ta(110)", "note": "At 0.0 Å the guest lies 1.4 Å off the site, beside or over the vacancy, rather than in it. At 5.3 Å the guest lies 2.2 Å off the site, beside or over the vacancy, rather than in it.", "rev-vdW-DF2": 3.75, "RPBE": 4.1, "BEEF-vdW": 4.06, "r²SCAN+rVV10": 4.27}, {"member": "Al at 0.0 and 5.4 Å in Al₃Ti(110)", "note": "At 0.0 Å the guest lies 1.3 Å off the site, beside or over the vacancy, rather than in it. At 5.4 Å the guest lies 2.3 Å off the site, beside or over the vacancy, rather than in it.", "rev-vdW-DF2": 3.37, "RPBE": 3.75, "BEEF-vdW": 3.69, "r²SCAN+rVV10": 3.75}, {"member": "Al at 0.0 and 5.5 Å in γ-TiAl(110)", "note": "At 0.0 Å the guest lies 0.9 Å off the site, beside or over the vacancy, rather than in it. At 5.5 Å the guest lies 2.1 Å off the site, beside or over the vacancy, rather than in it. The state at 2.7 Å isn't the lowest that was found. A structure with one of the film's atoms moved by over 1.5 Å lies 1.19 eV lower, in rev-vdW-DF2 on the structures' mesh, and such structures weren't sought for themselves.", "rev-vdW-DF2": 3.05, "RPBE": 3.38, "BEEF-vdW": 3.34, "r²SCAN+rVV10": 3.44}, {"member": "Al at 0.0 and 5.7 Å in NiAl(100)", "note": "At 0.0 Å the guest lies 2.4 Å off the site, beside or over the vacancy, rather than in it. At 5.7 Å the guest lies 0.9 Å off the site, beside or over the vacancy, rather than in it. The clean slab may be a magnet, as its test with spin gave no usable energy. The state at 2.9 Å isn't the lowest that was found. A structure with one of the film's atoms moved by over 1.5 Å lies 0.32 eV lower, in rev-vdW-DF2 on the structures' mesh, and such structures weren't sought for themselves. The state at 5.7 Å has one of the film's atoms 1.4 Å off its site, so its energy includes that rearrangement. The state at 5.7 Å isn't the lowest that was found. A structure with one of the film's atoms moved by over 1.5 Å lies 0.11 eV lower, in rev-vdW-DF2 on the structures' mesh, and such structures weren't sought for themselves.", "rev-vdW-DF2": 5.13, "RPBE": 5.5, "BEEF-vdW": 5.47, "r²SCAN+rVV10": 5.68}, {"member": "Al at 0.0 and 5.8 Å in RuAl(100)", "note": "At 0.0 Å the guest lies 0.9 Å off the site, beside or over the vacancy, rather than in it. At 5.8 Å the guest lies 1.1 Å off the site, beside or over the vacancy, rather than in it.", "rev-vdW-DF2": 4.81, "RPBE": 5.11, "BEEF-vdW": 5.01, "r²SCAN+rVV10": 5.26}, {"member": "Co at 0.0 and 3.8 Å in CoSi₂(110)", "rev-vdW-DF2": 4.15, "RPBE": 4.54, "BEEF-vdW": 4.26, "r²SCAN+rVV10": 4.27}, {"member": "Co at 0.0 and 4.0 Å in Co(0001)", "note": "At 0.0 Å the guest lies 1.3 Å off the site, beside or over the vacancy, rather than in it. At 4.0 Å the guest lies 1.5 Å off the site, beside or over the vacancy, rather than in it.", "rev-vdW-DF2": 3.47, "RPBE": 3.77, "BEEF-vdW": 3.72, "r²SCAN+rVV10": 4.07}, {"member": "Co at 0.1 and 4.3 Å in CoSi(100)", "note": "At 0.1 Å the guest lies 2.0 Å off the site, beside or over the vacancy, rather than in it. At 4.3 Å the guest lies 1.2 Å off the site, beside or over the vacancy, rather than in it. The clean slab may be a magnet, as its test with spin gave no usable energy. The state at 3.0 Å isn't the lowest that was found. A structure with the guest over 2.4 Å from the site lies 0.41 eV lower, in rev-vdW-DF2 on the structures' mesh, and such structures weren't sought for themselves. The state at 4.3 Å may be a magnet, as its test with spin gave no usable energy.", "rev-vdW-DF2": 5.44, "RPBE": 5.83, "BEEF-vdW": 5.69, "r²SCAN+rVV10": 5.8}, {"member": "Co at 0.2 and 4.1 Å in CoAl(110)", "note": "At 0.2 Å the guest lies 2.0 Å off the site, beside or over the vacancy, rather than in it. At 4.1 Å the guest lies 1.0 Å off the site, beside or over the vacancy, rather than in it.", "rev-vdW-DF2": 5.17, "RPBE": 5.54, "BEEF-vdW": 5.41, "r²SCAN+rVV10": 5.77}, {"member": "Co at 0.7 and 3.8 Å in CoSi₂(111)", "rev-vdW-DF2": 4.2, "RPBE": 4.58, "BEEF-vdW": 4.34, "r²SCAN+rVV10": 4.3}, {"member": "Cu at 1.0 and 3.5 Å in θ-CuAl₂(001)", "note": "At 1.0 Å the guest lies 1.3 Å off the site, beside or over the vacancy, rather than in it. At 3.5 Å the guest lies 2.1 Å off the site, beside or over the vacancy, rather than in it.", "rev-vdW-DF2": 3.43, "RPBE": 3.82, "BEEF-vdW": 3.54, "r²SCAN+rVV10": 3.79}, {"member": "Ir at 0.0 and 3.8 Å in Ir(100)", "note": "At 0.0 Å the guest lies 2.1 Å off the site, beside or over the vacancy, rather than in it. At 3.8 Å the guest lies 1.9 Å off the site, beside or over the vacancy, rather than in it.", "rev-vdW-DF2": 4.42, "RPBE": 4.44, "BEEF-vdW": 4.35, "r²SCAN+rVV10": 4.61}, {"member": "Ir at 0.0 and 4.4 Å in Ir(111)", "note": "At 0.0 Å the guest lies 1.8 Å off the site, beside or over the vacancy, rather than in it. At 4.4 Å the guest lies 1.8 Å off the site, beside or over the vacancy, rather than in it. The state at 0.0 Å isn't the lowest that was found. A structure with the guest over 2.4 Å from the site lies 0.86 eV lower, in rev-vdW-DF2 on the structures' mesh, and such structures weren't sought for themselves.", "rev-vdW-DF2": 4.57, "RPBE": 4.61, "BEEF-vdW": 4.52, "r²SCAN+rVV10": 4.82}, {"member": "Ir at 0.0 and 4.6 Å in Ir(211)", "note": "At 0.0 Å the guest lies 1.9 Å off the site, beside or over the vacancy, rather than in it. At 4.6 Å the guest lies 2.2 Å off the site, beside or over the vacancy, rather than in it. The state at 0.7 Å isn't the lowest that was found. A structure with one of the film's atoms moved by over 1.5 Å lies 1.50 eV lower, in rev-vdW-DF2 on the structures' mesh, and such structures weren't sought for themselves.", "rev-vdW-DF2": 4.3, "RPBE": 4.32, "BEEF-vdW": 4.25, "r²SCAN+rVV10": 4.46}, {"member": "Ir at 0.6 and 3.5 Å in IrSi(011)", "note": "At 0.6 Å the guest lies 1.5 Å off the site, beside or over the vacancy, rather than in it. At 3.5 Å the guest lies 0.9 Å off the site, beside or over the vacancy, rather than in it. The state at 3.5 Å has a whole plane of the film shifted sideways by 0.3 Å, so its energy may depend on the slab's size.", "rev-vdW-DF2": 4.05, "RPBE": 4.5, "BEEF-vdW": 4.29, "r²SCAN+rVV10": 4.49}, {"member": "Mo at 0.0 and 4.0 Å in Mo(321)", "note": "At 0.0 Å the guest lies 1.0 Å off the site, beside or over the vacancy, rather than in it. At 4.0 Å the guest lies 1.4 Å off the site, beside or over the vacancy, rather than in it. The state at 0.7 Å isn't the lowest that was found. A structure with one of the film's atoms moved by over 1.5 Å lies 0.52 eV lower, in rev-vdW-DF2 on the structures' mesh, and such structures weren't sought for themselves. The state at 2.3 Å has one of the film's atoms 1.4 Å off its site, so its energy includes that rearrangement.", "rev-vdW-DF2": 3.65, "RPBE": 4.0, "BEEF-vdW": 3.89, "r²SCAN+rVV10": 4.14}, {"member": "Mo at 0.0 and 4.4 Å in Mo(110)", "note": "At 0.0 Å the guest lies 1.1 Å off the site, beside or over the vacancy, rather than in it. At 4.4 Å the guest lies 1.2 Å off the site, beside or over the vacancy, rather than in it. The state at 2.1 Å has one of the film's atoms 1.5 Å off its site, so its energy includes that rearrangement.", "rev-vdW-DF2": 3.62, "RPBE": 3.96, "BEEF-vdW": 3.84, "r²SCAN+rVV10": 4.13}, {"member": "Mo at 0.0 and 4.6 Å in Mo(100)", "note": "At 0.0 Å the guest lies 1.0 Å off the site, beside or over the vacancy, rather than in it. At 4.6 Å the guest lies 1.4 Å off the site, beside or over the vacancy, rather than in it. The state at 0.0 Å isn't the lowest that was found. A structure with the guest over 2.4 Å from the site lies 0.24 eV lower, in rev-vdW-DF2 on the structures' mesh, and such structures weren't sought for themselves. The state at 1.4 Å isn't the lowest that was found. A structure with one of the film's atoms moved by over 1.5 Å lies 0.20 eV lower, in rev-vdW-DF2 on the structures' mesh, and such structures weren't sought for themselves.", "rev-vdW-DF2": 3.62, "RPBE": 3.97, "BEEF-vdW": 3.87, "r²SCAN+rVV10": 4.17}, {"member": "Mo at 0.0 and 5.2 Å in Mo(111)", "note": "At 0.0 Å the guest lies 1.0 Å off the site, beside or over the vacancy, rather than in it. At 5.2 Å the guest lies 1.2 Å off the site, beside or over the vacancy, rather than in it. The state at 0.7 Å has one of the film's atoms 1.3 Å off its site, so its energy includes that rearrangement. The state at 0.7 Å isn't the lowest that was found. A structure with one of the film's atoms moved by over 1.5 Å lies 0.52 eV lower, in rev-vdW-DF2 on the structures' mesh, and such structures weren't sought for themselves. The state at 2.5 Å isn't the lowest that was found. A structure with one of the film's atoms moved by over 1.5 Å lies 1.20 eV lower, in rev-vdW-DF2 on the structures' mesh, and such structures weren't sought for themselves.", "rev-vdW-DF2": 3.79, "RPBE": 4.12, "BEEF-vdW": 4.01, "r²SCAN+rVV10": 4.3}, {"member": "Mo at 0.6 and 4.1 Å in Mo₃Si(110)", "note": "At 0.6 Å the guest lies 1.2 Å off the site, beside or over the vacancy, rather than in it. At 4.1 Å the guest lies 1.0 Å off the site, beside or over the vacancy, rather than in it. The state at 2.4 Å has one of the film's atoms 1.3 Å off its site, so its energy includes that rearrangement.", "rev-vdW-DF2": 4.04, "RPBE": 4.47, "BEEF-vdW": 4.27, "r²SCAN+rVV10": 4.53}, {"member": "N at 0.0 and 4.3 Å in TiN(100)", "note": "The state at 0.0 Å may be a magnet, as its test with spin gave no usable energy.", "rev-vdW-DF2": 1.9, "RPBE": 1.68, "BEEF-vdW": 1.75, "r²SCAN+rVV10": 1.93}, {"member": "N at 0.0 and 4.8 Å in ε-TaN(10-11)", "note": "The state at 4.8 Å may be a magnet, as its test with spin gave no usable energy.", "rev-vdW-DF2": 1.87, "RPBE": 1.66, "BEEF-vdW": 1.71, "r²SCAN+rVV10": 1.96}, {"member": "Nb at 0.0 and 4.6 Å in Nb(110)", "note": "At 0.0 Å the guest lies 1.3 Å off the site, beside or over the vacancy, rather than in it. At 4.6 Å the guest lies 1.4 Å off the site, beside or over the vacancy, rather than in it. The state at 2.2 Å isn't the lowest that was found. A structure with one of the film's atoms moved by over 1.5 Å lies 1.78 eV lower, in rev-vdW-DF2 on the structures' mesh, and such structures weren't sought for themselves.", "rev-vdW-DF2": 2.94, "RPBE": 3.22, "BEEF-vdW": 3.12, "r²SCAN+rVV10": 3.13}, {"member": "Nb at 0.7 and 4.1 Å in NbSi₂(10-12)", "note": "At 4.1 Å the guest lies 1.5 Å off the site, beside or over the vacancy, rather than in it. The state at 1.2 Å isn't the lowest that was found. A structure with the guest over 2.4 Å from the site lies 1.57 eV lower, in rev-vdW-DF2 on the structures' mesh, and such structures weren't sought for themselves. The state at 3.3 Å has one of the film's atoms 1.3 Å off its site, so its energy includes that rearrangement.", "rev-vdW-DF2": 6.8, "RPBE": 7.17, "BEEF-vdW": 7.1, "r²SCAN+rVV10": 7.41}, {"member": "Ni at 0.0 and 4.0 Å in Ni(111)", "note": "At 0.0 Å the guest lies 1.6 Å off the site, beside or over the vacancy, rather than in it. At 4.0 Å the guest lies 1.6 Å off the site, beside or over the vacancy, rather than in it.", "rev-vdW-DF2": 3.13, "RPBE": 3.41, "BEEF-vdW": 3.31, "r²SCAN+rVV10": 3.63}, {"member": "Ni at 0.0 and 4.4 Å in δ-Ni₂Si(100)", "note": "At 0.0 Å the guest lies 0.9 Å off the site, beside or over the vacancy, rather than in it. At 4.4 Å the guest lies 1.7 Å off the site, beside or over the vacancy, rather than in it. The clean slab may be a magnet, as its test with spin gave no usable energy.", "rev-vdW-DF2": 4.66, "RPBE": 5.01, "BEEF-vdW": 4.97, "r²SCAN+rVV10": 5.09}, {"member": "Ni at 0.0 and 5.2 Å in Ni(100)", "note": "At 0.0 Å the guest lies 1.8 Å off the site, beside or over the vacancy, rather than in it. At 5.2 Å the guest lies 1.6 Å off the site, beside or over the vacancy, rather than in it.", "rev-vdW-DF2": 3.03, "RPBE": 3.32, "BEEF-vdW": 3.21, "r²SCAN+rVV10": 3.56}, {"member": "Ni at 0.1 and 5.0 Å in NiSi(010)", "note": "At 0.1 Å the guest lies 1.8 Å off the site, beside or over the vacancy, rather than in it. At 5.0 Å the guest lies 0.9 Å off the site, beside or over the vacancy, rather than in it. The state at 0.1 Å has one of the film's atoms 1.4 Å off its site, so its energy includes that rearrangement.", "rev-vdW-DF2": 4.41, "RPBE": 4.79, "BEEF-vdW": 4.56, "r²SCAN+rVV10": 4.72}, {"member": "Ni at 0.2 and 4.2 Å in NiAl(110)", "note": "At 0.2 Å the guest lies 1.4 Å off the site, beside or over the vacancy, rather than in it. At 4.2 Å the guest lies 1.2 Å off the site, beside or over the vacancy, rather than in it. The state at 2.1 Å isn't the lowest that was found. A structure with the guest over 2.4 Å from the site lies 1.21 eV lower, in rev-vdW-DF2 on the structures' mesh, and such structures weren't sought for themselves.", "rev-vdW-DF2": 4.49, "RPBE": 4.92, "BEEF-vdW": 4.75, "r²SCAN+rVV10": 4.98}, {"member": "Ni at 0.3 and 4.0 Å in NiSi(111)", "note": "At 0.3 Å the guest lies 1.1 Å off the site, beside or over the vacancy, rather than in it. At 4.0 Å the guest lies 1.0 Å off the site, beside or over the vacancy, rather than in it.", "rev-vdW-DF2": 3.95, "RPBE": 4.37, "BEEF-vdW": 4.15, "r²SCAN+rVV10": 4.2}, {"member": "Ni at 0.7 and 3.8 Å in NiSi₂(111)", "note": "At 0.7 Å the guest lies 0.8 Å off the site, beside or over the vacancy, rather than in it. At 3.8 Å the guest lies 1.3 Å off the site, beside or over the vacancy, rather than in it. The state at 3.8 Å has a whole plane of the film shifted sideways by 0.4 Å, so its energy may depend on the slab's size.", "rev-vdW-DF2": 5.0, "RPBE": 5.38, "BEEF-vdW": 5.02, "r²SCAN+rVV10": 5.82}, {"member": "Ni at 1.4 and 4.3 Å in NiAl(100)", "note": "At 1.4 Å the guest lies 2.0 Å off the site, beside or over the vacancy, rather than in it. At 4.3 Å the guest lies 1.5 Å off the site, beside or over the vacancy, rather than in it. The clean slab may be a magnet, as its test with spin gave no usable energy. The state at 4.3 Å may be a magnet, as its test with spin gave no usable energy.", "rev-vdW-DF2": 4.45, "RPBE": 4.87, "BEEF-vdW": 4.72, "r²SCAN+rVV10": 4.99}, {"member": "Pd at 0.0 and 3.9 Å in Pd(100)", "note": "At 0.0 Å the guest lies 2.2 Å off the site, beside or over the vacancy, rather than in it. At 3.9 Å the guest lies 2.2 Å off the site, beside or over the vacancy, rather than in it. The state at 1.9 Å isn't the lowest that was found. A structure with one of the film's atoms moved by over 1.5 Å lies 0.11 eV lower, in rev-vdW-DF2 on the structures' mesh, and such structures weren't sought for themselves.", "rev-vdW-DF2": 2.49, "RPBE": 2.52, "BEEF-vdW": 2.46, "r²SCAN+rVV10": 2.53}, {"member": "Pd at 0.0 and 4.5 Å in Pd(111)", "note": "At 0.0 Å the guest lies 2.0 Å off the site, beside or over the vacancy, rather than in it. At 4.5 Å the guest lies 2.0 Å off the site, beside or over the vacancy, rather than in it.", "rev-vdW-DF2": 2.72, "RPBE": 2.73, "BEEF-vdW": 2.67, "r²SCAN+rVV10": 2.79}, {"member": "Pt at 1.0 and 4.0 Å in PtSi(011)", "note": "At 1.0 Å the guest lies 0.9 Å off the site, beside or over the vacancy, rather than in it. At 4.0 Å the guest lies 1.1 Å off the site, beside or over the vacancy, rather than in it.", "rev-vdW-DF2": 3.84, "RPBE": 4.21, "BEEF-vdW": 3.93, "r²SCAN+rVV10": 4.16}, {"member": "Rh at 0.0 and 3.7 Å in Rh(100)", "note": "At 0.0 Å the guest lies 2.0 Å off the site, beside or over the vacancy, rather than in it. At 3.7 Å the guest lies 1.9 Å off the site, beside or over the vacancy, rather than in it.", "rev-vdW-DF2": 3.58, "RPBE": 3.63, "BEEF-vdW": 3.56, "r²SCAN+rVV10": 3.77}, {"member": "Rh at 0.0 and 4.3 Å in Rh(111)", "note": "At 0.0 Å the guest lies 1.8 Å off the site, beside or over the vacancy, rather than in it. At 4.3 Å the guest lies 1.8 Å off the site, beside or over the vacancy, rather than in it. The state at 0.0 Å isn't the lowest that was found. A structure with the guest over 2.4 Å from the site lies 0.08 eV lower, in rev-vdW-DF2 on the structures' mesh, and such structures weren't sought for themselves.", "rev-vdW-DF2": 3.67, "RPBE": 3.73, "BEEF-vdW": 3.62, "r²SCAN+rVV10": 3.87}, {"member": "Rh at 0.0 and 4.5 Å in Rh(211)", "note": "At 0.0 Å the guest lies 1.9 Å off the site, beside or over the vacancy, rather than in it. At 4.5 Å the guest lies 2.0 Å off the site, beside or over the vacancy, rather than in it. The state at 0.7 Å isn't the lowest that was found. A structure with one of the film's atoms moved by over 1.5 Å lies 0.76 eV lower, in rev-vdW-DF2 on the structures' mesh, and such structures weren't sought for themselves. The state at 2.2 Å isn't the lowest that was found. A structure with one of the film's atoms moved by over 1.5 Å lies 0.42 eV lower, in rev-vdW-DF2 on the structures' mesh, and such structures weren't sought for themselves.", "rev-vdW-DF2": 3.51, "RPBE": 3.56, "BEEF-vdW": 3.46, "r²SCAN+rVV10": 3.68}, {"member": "Rh at 0.0 and 5.2 Å in Rh(110)", "note": "At 0.0 Å the guest lies 1.7 Å off the site, beside or over the vacancy, rather than in it. At 5.2 Å the guest lies 1.8 Å off the site, beside or over the vacancy, rather than in it.", "rev-vdW-DF2": 3.36, "RPBE": 3.42, "BEEF-vdW": 3.31, "r²SCAN+rVV10": 3.52}, {"member": "Rh at 0.2 and 4.3 Å in RhAl(110)", "note": "At 0.2 Å the guest lies 1.4 Å off the site, beside or over the vacancy, rather than in it. At 4.3 Å the guest lies 1.1 Å off the site, beside or over the vacancy, rather than in it. The state at 2.3 Å isn't the lowest that was found. A structure with the guest over 2.4 Å from the site lies 1.27 eV lower, in rev-vdW-DF2 on the structures' mesh, and such structures weren't sought for themselves.", "rev-vdW-DF2": 6.51, "RPBE": 6.86, "BEEF-vdW": 6.67, "r²SCAN+rVV10": 7.19}, {"member": "Rh at 0.5 and 3.3 Å in MnP-type RhSi(011)", "note": "At 0.5 Å the guest lies 0.9 Å off the site, beside or over the vacancy, rather than in it. At 3.3 Å the guest lies 1.0 Å off the site, beside or over the vacancy, rather than in it. The state at 3.3 Å has a whole plane of the film shifted sideways by 0.4 Å, so its energy may depend on the slab's size.", "rev-vdW-DF2": 4.74, "RPBE": 5.18, "BEEF-vdW": 4.93, "r²SCAN+rVV10": 5.23}, {"member": "Ru at 0.0 and 3.9 Å in Ru(10-15)", "note": "At 0.0 Å the guest lies 0.8 Å off the site, beside or over the vacancy, rather than in it. At 3.9 Å the guest lies 1.8 Å off the site, beside or over the vacancy, rather than in it.", "rev-vdW-DF2": 4.28, "RPBE": 4.38, "BEEF-vdW": 4.28, "r²SCAN+rVV10": 4.5}, {"member": "Ru at 0.0 and 4.2 Å in Ru(0001)", "note": "At 0.0 Å the guest lies 1.3 Å off the site, beside or over the vacancy, rather than in it. At 4.2 Å the guest lies 1.6 Å off the site, beside or over the vacancy, rather than in it. The state at 0.0 Å isn't the lowest that was found. A structure with the guest over 2.4 Å from the site lies 0.30 eV lower, in rev-vdW-DF2 on the structures' mesh, and such structures weren't sought for themselves.", "rev-vdW-DF2": 4.52, "RPBE": 4.64, "BEEF-vdW": 4.52, "r²SCAN+rVV10": 4.77}, {"member": "Ru at 0.0 and 4.2 Å in RuAl(110)", "note": "At 0.0 Å the guest lies 2.1 Å off the site, beside or over the vacancy, rather than in it. At 4.2 Å the guest lies 2.2 Å off the site, beside or over the vacancy, rather than in it.", "rev-vdW-DF2": 3.9, "RPBE": 4.22, "BEEF-vdW": 4.26, "r²SCAN+rVV10": 4.34}, {"member": "Ru at 0.0 and 4.4 Å in Ru(10-11)", "note": "At 0.0 Å the guest lies 1.9 Å off the site, beside or over the vacancy, rather than in it. At 4.4 Å the guest lies 1.6 Å off the site, beside or over the vacancy, rather than in it. The state at 2.3 Å isn't the lowest that was found. A structure with one of the film's atoms moved by over 1.5 Å lies 0.63 eV lower, in rev-vdW-DF2 on the structures' mesh, and such structures weren't sought for themselves.", "rev-vdW-DF2": 4.54, "RPBE": 4.65, "BEEF-vdW": 4.53, "r²SCAN+rVV10": 4.78}, {"member": "Ru at 0.0 and 4.6 Å in Ru(10-10)", "note": "At 0.0 Å the guest lies 0.9 Å off the site, beside or over the vacancy, rather than in it. At 4.6 Å the guest lies 1.6 Å off the site, beside or over the vacancy, rather than in it.", "rev-vdW-DF2": 4.56, "RPBE": 4.68, "BEEF-vdW": 4.56, "r²SCAN+rVV10": 4.82}, {"member": "Ru at 0.2 and 4.2 Å in CsCl-type RuSi(110)", "note": "At 0.2 Å the guest lies 2.2 Å off the site, beside or over the vacancy, rather than in it. At 4.2 Å the guest lies 2.1 Å off the site, beside or over the vacancy, rather than in it. The state at 2.2 Å isn't the lowest that was found. A structure with the guest over 2.4 Å from the site lies 0.51 eV lower, in rev-vdW-DF2 on the structures' mesh, and such structures weren't sought for themselves.", "rev-vdW-DF2": 4.91, "RPBE": 5.31, "BEEF-vdW": 5.28, "r²SCAN+rVV10": 5.53}, {"member": "Ru at 1.3 and 4.3 Å in RuAl(100)", "note": "At 1.3 Å the guest lies 2.0 Å off the site, beside or over the vacancy, rather than in it. At 4.3 Å the guest lies 2.2 Å off the site, beside or over the vacancy, rather than in it.", "rev-vdW-DF2": 3.86, "RPBE": 4.16, "BEEF-vdW": 4.19, "r²SCAN+rVV10": 4.22}, {"member": "Sc at 0.0 and 4.8 Å in ScSi(010)", "note": "At 0.0 Å the guest lies 1.9 Å off the site, beside or over the vacancy, rather than in it. At 4.8 Å the guest lies 2.0 Å off the site, beside or over the vacancy, rather than in it. The state at 2.6 Å may be a magnet, as its test with spin gave no usable energy. The state at 2.6 Å isn't the lowest that was found. A structure with the guest over 2.4 Å from the site lies 0.64 eV lower, in rev-vdW-DF2 on the structures' mesh, and such structures weren't sought for themselves. The state at 4.8 Å may be a magnet, as its test with spin gave no usable energy. The state at 4.8 Å isn't the lowest that was found. A structure with the guest over 2.4 Å from the site lies 0.17 eV lower, in rev-vdW-DF2 on the structures' mesh, and such structures weren't sought for themselves.", "rev-vdW-DF2": 5.94, "RPBE": 6.16, "BEEF-vdW": 6.06, "r²SCAN+rVV10": 6.36}, {"member": "Sc at 0.2 and 4.9 Å in Al₃Sc(111)", "note": "At 0.2 Å the guest lies 1.9 Å off the site, beside or over the vacancy, rather than in it. At 4.9 Å the guest lies 2.0 Å off the site, beside or over the vacancy, rather than in it. The state at 0.2 Å isn't the lowest that was found. A structure with one of the film's atoms moved by over 1.5 Å lies 0.29 eV lower, in rev-vdW-DF2 on the structures' mesh, and such structures weren't sought for themselves.", "rev-vdW-DF2": 4.51, "RPBE": 4.83, "BEEF-vdW": 4.75, "r²SCAN+rVV10": 4.94}, {"member": "Si at 0.0 and 3.2 Å in Mo₃Si(110)", "note": "At 3.2 Å the guest lies 1.2 Å off the site, beside or over the vacancy, rather than in it.", "rev-vdW-DF2": 4.74, "RPBE": 5.16, "BEEF-vdW": 5.02, "r²SCAN+rVV10": 5.27}, {"member": "Si at 0.0 and 3.8 Å in CoSi₂(110)", "note": "At 0.0 Å the guest lies 0.8 Å off the site, beside or over the vacancy, rather than in it.", "rev-vdW-DF2": 3.72, "RPBE": 4.08, "BEEF-vdW": 3.82, "r²SCAN+rVV10": 4.1}, {"member": "Si at 0.0 and 4.1 Å in NbSi₂(10-12)", "note": "At 0.0 Å the guest lies 1.9 Å off the site, beside or over the vacancy, rather than in it.", "rev-vdW-DF2": 4.17, "RPBE": 4.63, "BEEF-vdW": 4.37, "r²SCAN+rVV10": 4.56}, {"member": "Si at 0.0 and 4.2 Å in CsCl-type RuSi(110)", "note": "At 0.0 Å the guest lies 1.3 Å off the site, beside or over the vacancy, rather than in it. At 4.2 Å the guest lies 1.5 Å off the site, beside or over the vacancy, rather than in it.", "rev-vdW-DF2": 4.01, "RPBE": 4.31, "BEEF-vdW": 4.16, "r²SCAN+rVV10": 4.35}, {"member": "Si at 0.0 and 4.2 Å in MnP-type RhSi(011)", "rev-vdW-DF2": 4.89, "RPBE": 5.31, "BEEF-vdW": 5.05, "r²SCAN+rVV10": 5.28}, {"member": "Si at 0.0 and 4.2 Å in TaSi₂(10-12)", "rev-vdW-DF2": 4.09, "RPBE": 4.56, "BEEF-vdW": 4.31, "r²SCAN+rVV10": 4.51}, {"member": "Si at 0.0 and 4.4 Å in C54-TiSi₂(111)", "note": "At 0.0 Å the guest lies 1.0 Å off the site, beside or over the vacancy, rather than in it. At 4.4 Å the guest lies 1.6 Å off the site, beside or over the vacancy, rather than in it. The state at 0.6 Å has one of the film's atoms 1.5 Å off its site, so its energy includes that rearrangement.", "rev-vdW-DF2": 3.87, "RPBE": 4.2, "BEEF-vdW": 4.0, "r²SCAN+rVV10": 4.02}, {"member": "Si at 0.0 and 4.4 Å in CoSi(100)", "note": "The clean slab may be a magnet, as its test with spin gave no usable energy.", "rev-vdW-DF2": 4.7, "RPBE": 5.16, "BEEF-vdW": 5.01, "r²SCAN+rVV10": 5.23}, {"member": "Si at 0.0 and 4.4 Å in tetragonal WSi₂(112)", "note": "At 0.0 Å the guest lies 1.8 Å off the site, beside or over the vacancy, rather than in it.", "rev-vdW-DF2": 4.42, "RPBE": 4.85, "BEEF-vdW": 4.64, "r²SCAN+rVV10": 4.89}, {"member": "Si at 0.0 and 4.5 Å in IrSi(011)", "rev-vdW-DF2": 4.97, "RPBE": 5.35, "BEEF-vdW": 5.11, "r²SCAN+rVV10": 5.43}, {"member": "Si at 0.0 and 4.6 Å in C54-TiSi₂(131)", "note": "At 0.0 Å the guest lies 0.9 Å off the site, beside or over the vacancy, rather than in it. At 4.6 Å the guest lies 1.6 Å off the site, beside or over the vacancy, rather than in it. The state at 0.5 Å has one of the film's atoms 1.2 Å off its site, so its energy includes that rearrangement.", "rev-vdW-DF2": 4.09, "RPBE": 4.4, "BEEF-vdW": 4.22, "r²SCAN+rVV10": 4.25}, {"member": "Si at 0.0 and 4.6 Å in NiSi₂(111)", "note": "At 0.0 Å the guest lies 0.8 Å off the site, beside or over the vacancy, rather than in it. At 4.6 Å the guest lies 1.0 Å off the site, beside or over the vacancy, rather than in it. The state at 1.4 Å isn't the lowest that was found. A structure with one of the film's atoms moved by over 1.5 Å lies 0.63 eV lower, in rev-vdW-DF2 on the structures' mesh, and such structures weren't sought for themselves. The state at 3.0 Å has a whole plane of the film shifted sideways by 0.3 Å, so its energy may depend on the slab's size. The state at 4.6 Å has a whole plane of the film shifted sideways by 0.3 Å, so its energy may depend on the slab's size.", "rev-vdW-DF2": 4.83, "RPBE": 5.18, "BEEF-vdW": 4.87, "r²SCAN+rVV10": 5.32}, {"member": "Si at 0.0 and 4.9 Å in NiSi(111)", "note": "At 0.0 Å the guest lies 2.0 Å off the site, beside or over the vacancy, rather than in it. The state at 2.5 Å isn't the lowest that was found. A structure with one of the film's atoms moved by over 1.5 Å lies 0.13 eV lower, in rev-vdW-DF2 on the structures' mesh, and such structures weren't sought for themselves.", "rev-vdW-DF2": 4.21, "RPBE": 4.63, "BEEF-vdW": 4.4, "r²SCAN+rVV10": 4.51}, {"member": "Si at 0.0 and 5.0 Å in NiSi(010)", "note": "The state at 1.6 Å isn't the lowest that was found. A structure with one of the film's atoms moved by over 1.5 Å lies 0.28 eV lower, in rev-vdW-DF2 on the structures' mesh, and such structures weren't sought for themselves.", "rev-vdW-DF2": 4.1, "RPBE": 4.52, "BEEF-vdW": 4.26, "r²SCAN+rVV10": 4.39}, {"member": "Si at 0.0 and 5.0 Å in TiSi(210)", "rev-vdW-DF2": 2.81, "RPBE": 3.34, "BEEF-vdW": 3.04, "r²SCAN+rVV10": 3.15}, {"member": "Si at 0.0 and 5.1 Å in PtSi(011)", "note": "At 5.1 Å the guest lies 2.1 Å off the site, beside or over the vacancy, rather than in it. The state at 0.0 Å isn't the lowest that was found. A structure with the guest over 2.4 Å from the site lies 0.48 eV lower, in rev-vdW-DF2 on the structures' mesh, and such structures weren't sought for themselves.", "rev-vdW-DF2": 4.95, "RPBE": 5.02, "BEEF-vdW": 4.69, "r²SCAN+rVV10": 5.17}, {"member": "Si at 0.0 and 5.1 Å in Ti₅Si₃(0001)", "rev-vdW-DF2": 2.83, "RPBE": 3.43, "BEEF-vdW": 3.09, "r²SCAN+rVV10": 3.19}, {"member": "Si at 0.0 and 5.4 Å in C49-TiSi₂(021)", "rev-vdW-DF2": 2.89, "RPBE": 3.28, "BEEF-vdW": 3.02, "r²SCAN+rVV10": 3.07}, {"member": "Si at 0.0 and 5.6 Å in ZrSi₂(021)", "note": "The state at 0.4 Å isn't the lowest that was found. A structure with the guest over 2.4 Å from the site lies 0.46 eV lower, in rev-vdW-DF2 on the structures' mesh, and such structures weren't sought for themselves.", "rev-vdW-DF2": 2.93, "RPBE": 3.33, "BEEF-vdW": 3.03, "r²SCAN+rVV10": 3.08}, {"member": "Si at 0.0 and 6.1 Å in CoSi₂(111)", "note": "The state at 1.5 Å has a whole plane of the film shifted sideways by 0.3 Å, so its energy may depend on the slab's size. The state at 4.5 Å has a whole plane of the film shifted sideways by 0.4 Å, so its energy may depend on the slab's size. The state at 4.5 Å isn't the lowest that was found. A structure with whole planes of the film slid sideways lies 0.05 eV lower, in rev-vdW-DF2 on the structures' mesh, and such structures weren't sought for themselves. The state at 6.1 Å has a whole plane of the film shifted sideways by 0.3 Å, so its energy may depend on the slab's size.", "rev-vdW-DF2": 4.08, "RPBE": 4.44, "BEEF-vdW": 4.21, "r²SCAN+rVV10": 4.51}, {"member": "Si at 0.4 and 5.4 Å in ScSi(010)", "note": "The state at 5.4 Å may be a magnet, as its test with spin gave no usable energy.", "rev-vdW-DF2": 3.19, "RPBE": 3.67, "BEEF-vdW": 3.3, "r²SCAN+rVV10": 3.49}, {"member": "Si at 0.6 and 3.5 Å in δ-Ni₂Si(100)", "note": "The clean slab may be a magnet, as its test with spin gave no usable energy.", "rev-vdW-DF2": 4.17, "RPBE": 4.52, "BEEF-vdW": 4.37, "r²SCAN+rVV10": 4.46}, {"member": "Ta at 0.0 and 4.6 Å in Ta(110)", "note": "At 0.0 Å the guest lies 1.3 Å off the site, beside or over the vacancy, rather than in it. At 4.6 Å the guest lies 1.5 Å off the site, beside or over the vacancy, rather than in it. The state at 2.2 Å isn't the lowest that was found. A structure with one of the film's atoms moved by over 1.5 Å lies 1.65 eV lower, in rev-vdW-DF2 on the structures' mesh, and such structures weren't sought for themselves.", "rev-vdW-DF2": 2.9, "RPBE": 3.18, "BEEF-vdW": 3.1, "r²SCAN+rVV10": 3.13}, {"member": "Ta at 0.6 and 3.7 Å in ε-TaN(10-11)", "note": "At 0.6 Å the guest lies 1.3 Å off the site, beside or over the vacancy, rather than in it. At 3.7 Å the guest lies 1.4 Å off the site, beside or over the vacancy, rather than in it. The state at 0.9 Å has one of the film's atoms 1.4 Å off its site, so its energy includes that rearrangement. The state at 3.7 Å isn't the lowest that was found. A structure with one of the film's atoms moved by over 1.5 Å lies 2.68 eV lower, in rev-vdW-DF2 on the structures' mesh, and such structures weren't sought for themselves.", "rev-vdW-DF2": 8.44, "RPBE": 8.3, "BEEF-vdW": 8.13, "r²SCAN+rVV10": 8.94}, {"member": "Ta at 0.8 and 4.2 Å in TaSi₂(10-12)", "note": "At 0.8 Å the guest lies 1.5 Å off the site, beside or over the vacancy, rather than in it. At 4.2 Å the guest lies 1.4 Å off the site, beside or over the vacancy, rather than in it. The state at 0.8 Å isn't the lowest that was found. A structure with one of the film's atoms moved by over 1.5 Å lies 1.16 eV lower, in rev-vdW-DF2 on the structures' mesh, and such structures weren't sought for themselves. The state at 1.2 Å isn't the lowest that was found. A structure with the guest over 2.4 Å from the site lies 0.56 eV lower, in rev-vdW-DF2 on the structures' mesh, and such structures weren't sought for themselves. The state at 3.3 Å has one of the film's atoms 1.3 Å off its site, so its energy includes that rearrangement. The state at 4.2 Å has one of the film's atoms 1.3 Å off its site, so its energy includes that rearrangement. The state at 4.2 Å isn't the lowest that was found. A structure with the guest over 2.4 Å from the site lies 0.25 eV lower, in rev-vdW-DF2 on the structures' mesh, and such structures weren't sought for themselves.", "rev-vdW-DF2": 6.36, "RPBE": 6.72, "BEEF-vdW": 6.67, "r²SCAN+rVV10": 6.94}, {"member": "Ta at 1.3 and 4.0 Å in Al₃Ta(110)", "note": "At 1.3 Å the guest lies 1.8 Å off the site, beside or over the vacancy, rather than in it. At 4.0 Å the guest lies 1.8 Å off the site, beside or over the vacancy, rather than in it.", "rev-vdW-DF2": 4.29, "RPBE": 4.72, "BEEF-vdW": 4.62, "r²SCAN+rVV10": 4.96}, {"member": "Ti at 0.0 and 4.5 Å in Ti(0001)", "note": "At 0.0 Å the guest lies 1.8 Å off the site, beside or over the vacancy, rather than in it. At 4.5 Å the guest lies 1.9 Å off the site, beside or over the vacancy, rather than in it. The clean slab is 0.02 eV lower with spin in rev-vdW-DF2, with a moment of 5.1 μB. Every method's energy includes that gain, and the structure wasn't relaxed with it. The state at 2.2 Å has a whole plane of the film shifted sideways by 0.4 Å, so its energy may depend on the slab's size. The state at 2.2 Å isn't the lowest that was found. A structure with one of the film's atoms moved by over 1.5 Å lies 1.60 eV lower, in rev-vdW-DF2 on the structures' mesh, and such structures weren't sought for themselves. The state at 4.5 Å isn't the lowest that was found. A structure with one of the film's atoms moved by over 1.5 Å lies 2.09 eV lower, in rev-vdW-DF2 on the structures' mesh, and such structures weren't sought for themselves.", "rev-vdW-DF2": 2.23, "RPBE": 2.57, "BEEF-vdW": 2.47, "r²SCAN+rVV10": 2.5}, {"member": "Ti at 0.0 and 4.6 Å in C54-TiSi₂(131)", "note": "At 0.0 Å the guest lies 1.2 Å off the site, beside or over the vacancy, rather than in it. At 4.6 Å the guest lies 1.4 Å off the site, beside or over the vacancy, rather than in it. The state at 0.0 Å isn't the lowest that was found. A structure with the guest over 2.4 Å from the site lies 0.33 eV lower, in rev-vdW-DF2 on the structures' mesh, and such structures weren't sought for themselves. The state at 0.6 Å isn't the lowest that was found. A structure with one of the film's atoms moved by over 1.5 Å lies 0.89 eV lower, in rev-vdW-DF2 on the structures' mesh, and such structures weren't sought for themselves. The state at 2.8 Å isn't the lowest that was found. A structure with one of the film's atoms moved by over 1.5 Å lies 1.04 eV lower, in rev-vdW-DF2 on the structures' mesh, and such structures weren't sought for themselves.", "rev-vdW-DF2": 6.18, "RPBE": 6.48, "BEEF-vdW": 6.38, "r²SCAN+rVV10": 6.65}, {"member": "Ti at 0.2 and 4.2 Å in TiN(100)", "note": "At 0.2 Å the guest lies 2.0 Å off the site, beside or over the vacancy, rather than in it. At 4.2 Å the guest lies 0.9 Å off the site, beside or over the vacancy, rather than in it. The state at 0.2 Å has one of the film's atoms 1.3 Å off its site, so its energy includes that rearrangement. The state at 2.2 Å isn't the lowest that was found. A structure with one of the film's atoms moved by over 1.5 Å lies 2.18 eV lower, in rev-vdW-DF2 on the structures' mesh, and such structures weren't sought for themselves. The state at 4.2 Å may be a magnet, as its test with spin gave no usable energy.", "rev-vdW-DF2": 8.34, "RPBE": 8.18, "BEEF-vdW": 8.02, "r²SCAN+rVV10": 8.94}, {"member": "Ti at 0.2 and 5.1 Å in Ti₅Si₃(0001)", "note": "At 0.2 Å the guest lies 2.3 Å off the site, beside or over the vacancy, rather than in it. At 5.1 Å the guest lies 2.3 Å off the site, beside or over the vacancy, rather than in it.", "rev-vdW-DF2": 3.24, "RPBE": 3.68, "BEEF-vdW": 3.57, "r²SCAN+rVV10": 3.6}, {"member": "Ti at 0.4 and 5.1 Å in TiSi(210)", "note": "At 0.4 Å the guest lies 1.6 Å off the site, beside or over the vacancy, rather than in it. At 5.1 Å the guest lies 1.5 Å off the site, beside or over the vacancy, rather than in it. The state at 0.8 Å may be a magnet, as its test with spin gave no usable energy. The state at 0.8 Å isn't the lowest that was found. A structure with the guest over 2.4 Å from the site lies 0.51 eV lower, in rev-vdW-DF2 on the structures' mesh, and such structures weren't sought for themselves.", "rev-vdW-DF2": 5.46, "RPBE": 5.9, "BEEF-vdW": 5.75, "r²SCAN+rVV10": 6.05}, {"member": "Ti at 1.0 and 4.5 Å in C49-TiSi₂(021)", "note": "At 1.0 Å the guest lies 2.2 Å off the site, beside or over the vacancy, rather than in it. At 4.5 Å the guest lies 1.9 Å off the site, beside or over the vacancy, rather than in it. The state at 1.0 Å isn't the lowest that was found. A structure with one of the film's atoms moved by over 1.5 Å lies 0.27 eV lower, in rev-vdW-DF2 on the structures' mesh, and such structures weren't sought for themselves.", "rev-vdW-DF2": 5.51, "RPBE": 5.79, "BEEF-vdW": 5.69, "r²SCAN+rVV10": 5.92}, {"member": "Ti at 1.0 and 4.7 Å in C54-TiSi₂(111)", "note": "At 1.0 Å the guest lies 2.4 Å off the site, beside or over the vacancy, rather than in it. At 4.7 Å the guest lies 1.8 Å off the site, beside or over the vacancy, rather than in it. The state at 4.7 Å isn't the lowest that was found. A structure with one of the film's atoms moved by over 1.5 Å lies 0.62 eV lower, in rev-vdW-DF2 on the structures' mesh, and such structures weren't sought for themselves.", "rev-vdW-DF2": 6.15, "RPBE": 6.43, "BEEF-vdW": 6.38, "r²SCAN+rVV10": 6.61}, {"member": "Ti at 1.3 and 4.0 Å in Al₃Ti(110)", "note": "At 1.3 Å the guest lies 1.9 Å off the site, beside or over the vacancy, rather than in it. At 4.0 Å the guest lies 1.8 Å off the site, beside or over the vacancy, rather than in it. The state at 1.3 Å isn't the lowest that was found. A structure with one of the film's atoms moved by over 1.5 Å lies 0.37 eV lower, in rev-vdW-DF2 on the structures' mesh, and such structures weren't sought for themselves.", "rev-vdW-DF2": 4.12, "RPBE": 4.55, "BEEF-vdW": 4.45, "r²SCAN+rVV10": 4.62}, {"member": "Ti at 1.3 and 4.2 Å in γ-TiAl(110)", "note": "At 1.3 Å the guest lies 1.9 Å off the site, beside or over the vacancy, rather than in it. At 4.2 Å the guest lies 1.8 Å off the site, beside or over the vacancy, rather than in it. The state at 1.3 Å isn't the lowest that was found. A structure with one of the film's atoms moved by over 1.5 Å lies 0.80 eV lower, in rev-vdW-DF2 on the structures' mesh, and such structures weren't sought for themselves.", "rev-vdW-DF2": 2.52, "RPBE": 2.9, "BEEF-vdW": 2.8, "r²SCAN+rVV10": 2.83}, {"member": "W at 0.0 and 4.4 Å in W(110)", "note": "At 0.0 Å the guest lies 1.3 Å off the site, beside or over the vacancy, rather than in it. At 4.4 Å the guest lies 1.3 Å off the site, beside or over the vacancy, rather than in it.", "rev-vdW-DF2": 4.14, "RPBE": 4.49, "BEEF-vdW": 4.4, "r²SCAN+rVV10": 4.72}, {"member": "W at 0.0 and 4.6 Å in W(100)", "note": "At 0.0 Å the guest lies 1.0 Å off the site, beside or over the vacancy, rather than in it. At 4.6 Å the guest lies 1.5 Å off the site, beside or over the vacancy, rather than in it. The state at 0.0 Å isn't the lowest that was found. A structure with the guest over 2.4 Å from the site lies 0.52 eV lower, in rev-vdW-DF2 on the structures' mesh, and such structures weren't sought for themselves. The state at 1.5 Å isn't the lowest that was found. A structure with one of the film's atoms moved by over 1.5 Å lies 1.28 eV lower, in rev-vdW-DF2 on the structures' mesh, and such structures weren't sought for themselves.", "rev-vdW-DF2": 4.04, "RPBE": 4.39, "BEEF-vdW": 4.34, "r²SCAN+rVV10": 4.62}, {"member": "W at 1.2 and 5.1 Å in tetragonal WSi₂(112)", "note": "At 1.2 Å the guest lies 1.3 Å off the site, beside or over the vacancy, rather than in it. At 5.1 Å the guest lies 1.2 Å off the site, beside or over the vacancy, rather than in it. The state at 1.2 Å has one of the film's atoms 1.5 Å off its site, so its energy includes that rearrangement. The state at 1.2 Å isn't the lowest that was found. A structure with one of the film's atoms moved by over 1.5 Å lies 0.58 eV lower, in rev-vdW-DF2 on the structures' mesh, and such structures weren't sought for themselves. The state at 3.1 Å has one of the film's atoms 1.2 Å off its site, so its energy includes that rearrangement. The state at 3.1 Å isn't the lowest that was found. A structure with one of the film's atoms moved by over 1.5 Å lies 0.55 eV lower, in rev-vdW-DF2 on the structures' mesh, and such structures weren't sought for themselves. The state at 5.1 Å isn't the lowest that was found. A structure with one of the film's atoms moved by over 1.5 Å lies 0.53 eV lower, in rev-vdW-DF2 on the structures' mesh, and such structures weren't sought for themselves.", "rev-vdW-DF2": 6.21, "RPBE": 6.61, "BEEF-vdW": 6.53, "r²SCAN+rVV10": 6.86}, {"member": "Zr at 1.1 and 4.6 Å in ZrSi₂(021)", "note": "At 1.1 Å the guest lies 2.3 Å off the site, beside or over the vacancy, rather than in it. At 4.6 Å the guest lies 1.9 Å off the site, beside or over the vacancy, rather than in it. The state at 1.1 Å isn't the lowest that was found. A structure with one of the film's atoms moved by over 1.5 Å lies 0.52 eV lower, in rev-vdW-DF2 on the structures' mesh, and such structures weren't sought for themselves.", "rev-vdW-DF2": 6.39, "RPBE": 6.65, "BEEF-vdW": 6.53, "r²SCAN+rVV10": 6.86}], "agreement": {"margin": 0.05, "all methods": {"on_each_member's_sign": {"agree": 95, "disagree": 0}, "on_each_pair's_order": {"agree": 4045, "disagree": 175, "too_close_to_tell": 245}}, "RPBE against rev-vdW-DF2": {"on_each_member's_sign": {"agree": 95, "disagree": 0}, "on_each_pair's_order": {"agree": 4175, "disagree": 86, "too_close_to_tell": 204}, "mean_difference": 0.301, "mean_absolute_difference_as_percent_of_the_mean_size": 7.4, "mean_absolute_difference_in_changes_between_members_as_percent_of_their_mean_size": 12.6}, "BEEF-vdW against rev-vdW-DF2": {"on_each_member's_sign": {"agree": 95, "disagree": 0}, "on_each_pair's_order": {"agree": 4167, "disagree": 77, "too_close_to_tell": 221}, "mean_difference": 0.159, "mean_absolute_difference_as_percent_of_the_mean_size": 4.5, "mean_absolute_difference_in_changes_between_members_as_percent_of_their_mean_size": 12.2}, "r²SCAN+rVV10 against rev-vdW-DF2": {"on_each_member's_sign": {"agree": 95, "disagree": 0}, "on_each_pair's_order": {"agree": 4148, "disagree": 90, "too_close_to_tell": 227}, "mean_difference": 0.39, "mean_absolute_difference_as_percent_of_the_mean_size": 9.1, "mean_absolute_difference_in_changes_between_members_as_percent_of_their_mean_size": 14.9}}}, {"quantity": "the energy at the outer site over that at the inner, in eV", "methods_and_checks": ["Plane-wave PAW DFT in VASP 6.6.1, with its usual datasets at 450 eV. rev-vdW-DF2 made the structures, from the proposals of the learned potential PET-MAD. RPBE, BEEF-vdW and r²SCAN+rVV10 are single points on those, with all lengths scaled to each one's own lattice. The face is an ideal one, in a small cell with no other defect, and energies are electronic unless they say otherwise. The outer site is that element's outermost, and the inner one the deepest that was calculated on the same sublattice, each with its depth under the face's outermost atoms. B, C, N, O, P, S, the halogens, Ga, As, In and Sb are counted from their hydrides less H2, H from H2, Mn from its free atom, and the rest from their solids. Our check against measurements, mostly quoted ones, had only lone atoms in pure metals, with no halogen and only two on a lattice site. It added the interstitials' zero-point energies. For the deepest H's energy against the enthalpy of solution in the bulk, in 14 cases (H), rev-vdW-DF2 was off by a mean 0.11 eV (24% of their mean size), and by 21% in the changes between them, which met our mark. The first figure is 42% in RPBE, 52% in BEEF-vdW and 23% in r²SCAN+rVV10. For the face's state against the deepest, beside the enthalpy of segregation, in 15 cases (C, S, Si and H), rev-vdW-DF2 was off by a mean 0.29 eV (23% of their mean size), and by 56% in the changes between them, which missed our mark. The first figure is 25% in RPBE, 25% in BEEF-vdW and 30% in r²SCAN+rVV10. Those on a lattice site were off by 0.70 eV (50%) and 0.75 eV (79%), against measurements that we had marked beforehand as weak."], "members": [{"member": "Al at 0.0 and 4.1 Å in CoAl(110)", "note": "At 0.0 Å the guest lies 0.9 Å off the site, beside or over the vacancy, rather than in it. At 4.1 Å the guest lies 1.0 Å off the site, beside or over the vacancy, rather than in it. The state at 0.0 Å has one of the film's atoms 1.4 Å off its site, so its energy includes that rearrangement.", "rev-vdW-DF2": -0.94, "RPBE": -0.95, "BEEF-vdW": -0.99, "r²SCAN+rVV10": -1.08}, {"member": "Al at 0.0 and 4.2 Å in NiAl(110)", "note": "At 0.0 Å the guest lies 1.0 Å off the site, beside or over the vacancy, rather than in it. At 4.2 Å the guest lies 1.1 Å off the site, beside or over the vacancy, rather than in it. The state at 2.1 Å isn't the lowest that was found. A structure with one of the film's atoms moved by over 1.5 Å lies 0.48 eV lower, in rev-vdW-DF2 on the structures' mesh, and such structures weren't sought for themselves. The state at 4.2 Å isn't the lowest that was found. A structure with one of the film's atoms moved by over 1.5 Å lies 0.47 eV lower, in rev-vdW-DF2 on the structures' mesh, and such structures weren't sought for themselves.", "rev-vdW-DF2": -0.7, "RPBE": -0.75, "BEEF-vdW": -0.82, "r²SCAN+rVV10": -0.83}, {"member": "Al at 0.0 and 4.2 Å in RuAl(110)", "note": "At 0.0 Å the guest lies 1.1 Å off the site, beside or over the vacancy, rather than in it. At 4.2 Å the guest lies 1.2 Å off the site, beside or over the vacancy, rather than in it. The state at 2.1 Å isn't the lowest that was found. A structure with one of the film's atoms moved by over 1.5 Å lies 0.97 eV lower, in rev-vdW-DF2 on the structures' mesh, and such structures weren't sought for themselves.", "rev-vdW-DF2": -1.09, "RPBE": -1.12, "BEEF-vdW": -1.2, "r²SCAN+rVV10": -1.24}, {"member": "Al at 0.0 and 4.3 Å in RhAl(110)", "note": "At 0.0 Å the guest lies 1.2 Å off the site, beside or over the vacancy, rather than in it. At 4.3 Å the guest lies 1.2 Å off the site, beside or over the vacancy, rather than in it. The state at 2.2 Å may be a magnet, as its test with spin gave no usable energy.", "rev-vdW-DF2": -0.95, "RPBE": -1.04, "BEEF-vdW": -1.11, "r²SCAN+rVV10": -1.16}, {"member": "Al at 0.0 and 4.7 Å in θ-CuAl₂(001)", "note": "At 0.0 Å the guest lies 2.1 Å off the site, beside or over the vacancy, rather than in it. At 4.7 Å the guest lies 1.4 Å off the site, beside or over the vacancy, rather than in it. The state at 2.3 Å has a whole plane of the film shifted sideways by 0.3 Å, so its energy may depend on the slab's size. The state at 2.3 Å isn't the lowest that was found. A structure with one of the film's atoms moved by over 1.5 Å lies 0.66 eV lower, in rev-vdW-DF2 on the structures' mesh, and such structures weren't sought for themselves.", "rev-vdW-DF2": -0.58, "RPBE": -0.71, "BEEF-vdW": -0.76, "r²SCAN+rVV10": -0.59}, {"member": "Al at 0.0 and 4.9 Å in Al₃Sc(111)", "note": "At 0.0 Å the guest lies 2.2 Å off the site, beside or over the vacancy, rather than in it. At 4.9 Å the guest lies 2.2 Å off the site, beside or over the vacancy, rather than in it. The state at 0.0 Å may be a magnet, as its test with spin gave no usable energy.", "rev-vdW-DF2": -0.62, "RPBE": -0.59, "BEEF-vdW": -0.75, "r²SCAN+rVV10": -0.74}, {"member": "Al at 0.0 and 5.3 Å in Al₃Ta(110)", "note": "At 0.0 Å the guest lies 1.4 Å off the site, beside or over the vacancy, rather than in it. At 5.3 Å the guest lies 2.2 Å off the site, beside or over the vacancy, rather than in it.", "rev-vdW-DF2": -0.34, "RPBE": -0.31, "BEEF-vdW": -0.51, "r²SCAN+rVV10": -0.49}, {"member": "Al at 0.0 and 5.4 Å in Al₃Ti(110)", "note": "At 0.0 Å the guest lies 1.3 Å off the site, beside or over the vacancy, rather than in it. At 5.4 Å the guest lies 2.3 Å off the site, beside or over the vacancy, rather than in it.", "rev-vdW-DF2": -0.41, "RPBE": -0.4, "BEEF-vdW": -0.6, "r²SCAN+rVV10": -0.5}, {"member": "Al at 0.0 and 5.5 Å in γ-TiAl(110)", "note": "At 0.0 Å the guest lies 0.9 Å off the site, beside or over the vacancy, rather than in it. At 5.5 Å the guest lies 2.1 Å off the site, beside or over the vacancy, rather than in it. The state at 2.7 Å isn't the lowest that was found. A structure with one of the film's atoms moved by over 1.5 Å lies 1.19 eV lower, in rev-vdW-DF2 on the structures' mesh, and such structures weren't sought for themselves.", "rev-vdW-DF2": -0.78, "RPBE": -0.73, "BEEF-vdW": -0.94, "r²SCAN+rVV10": -0.9}, {"member": "Al at 0.0 and 5.7 Å in NiAl(100)", "note": "At 0.0 Å the guest lies 2.4 Å off the site, beside or over the vacancy, rather than in it. At 5.7 Å the guest lies 0.9 Å off the site, beside or over the vacancy, rather than in it. The clean slab may be a magnet, as its test with spin gave no usable energy. The state at 2.9 Å isn't the lowest that was found. A structure with one of the film's atoms moved by over 1.5 Å lies 0.32 eV lower, in rev-vdW-DF2 on the structures' mesh, and such structures weren't sought for themselves. The state at 5.7 Å has one of the film's atoms 1.4 Å off its site, so its energy includes that rearrangement. The state at 5.7 Å isn't the lowest that was found. A structure with one of the film's atoms moved by over 1.5 Å lies 0.11 eV lower, in rev-vdW-DF2 on the structures' mesh, and such structures weren't sought for themselves.", "rev-vdW-DF2": -2.46, "RPBE": -2.59, "BEEF-vdW": -2.83, "r²SCAN+rVV10": -2.73}, {"member": "Al at 0.0 and 5.8 Å in RuAl(100)", "note": "At 0.0 Å the guest lies 0.9 Å off the site, beside or over the vacancy, rather than in it. At 5.8 Å the guest lies 1.1 Å off the site, beside or over the vacancy, rather than in it.", "rev-vdW-DF2": -2.07, "RPBE": -2.04, "BEEF-vdW": -2.11, "r²SCAN+rVV10": -2.18}, {"member": "Co at 0.0 and 3.8 Å in CoSi₂(110)", "rev-vdW-DF2": -1.07, "RPBE": -1.02, "BEEF-vdW": -1.08, "r²SCAN+rVV10": -1.12}, {"member": "Co at 0.0 and 4.0 Å in Co(0001)", "note": "At 0.0 Å the guest lies 1.3 Å off the site, beside or over the vacancy, rather than in it. At 4.0 Å the guest lies 1.5 Å off the site, beside or over the vacancy, rather than in it.", "rev-vdW-DF2": -0.71, "RPBE": -0.59, "BEEF-vdW": -0.71, "r²SCAN+rVV10": -0.73}, {"member": "Co at 0.1 and 4.3 Å in CoSi(100)", "note": "At 0.1 Å the guest lies 2.0 Å off the site, beside or over the vacancy, rather than in it. At 4.3 Å the guest lies 1.2 Å off the site, beside or over the vacancy, rather than in it. The clean slab may be a magnet, as its test with spin gave no usable energy. The state at 3.0 Å isn't the lowest that was found. A structure with the guest over 2.4 Å from the site lies 0.41 eV lower, in rev-vdW-DF2 on the structures' mesh, and such structures weren't sought for themselves. The state at 4.3 Å may be a magnet, as its test with spin gave no usable energy.", "rev-vdW-DF2": -2.07, "RPBE": -2.0, "BEEF-vdW": -2.09, "r²SCAN+rVV10": -2.24}, {"member": "Co at 0.2 and 4.1 Å in CoAl(110)", "note": "At 0.2 Å the guest lies 2.0 Å off the site, beside or over the vacancy, rather than in it. At 4.1 Å the guest lies 1.0 Å off the site, beside or over the vacancy, rather than in it.", "rev-vdW-DF2": -2.11, "RPBE": -1.94, "BEEF-vdW": -1.93, "r²SCAN+rVV10": -2.39}, {"member": "Co at 0.7 and 3.8 Å in CoSi₂(111)", "rev-vdW-DF2": -0.28, "RPBE": -0.27, "BEEF-vdW": -0.34, "r²SCAN+rVV10": -0.33}, {"member": "Cu at 1.0 and 3.5 Å in θ-CuAl₂(001)", "note": "At 1.0 Å the guest lies 1.3 Å off the site, beside or over the vacancy, rather than in it. At 3.5 Å the guest lies 2.1 Å off the site, beside or over the vacancy, rather than in it.", "rev-vdW-DF2": -0.94, "RPBE": -1.02, "BEEF-vdW": -1.11, "r²SCAN+rVV10": -1.17}, {"member": "Ir at 0.0 and 3.8 Å in Ir(100)", "note": "At 0.0 Å the guest lies 2.1 Å off the site, beside or over the vacancy, rather than in it. At 3.8 Å the guest lies 1.9 Å off the site, beside or over the vacancy, rather than in it.", "rev-vdW-DF2": -2.68, "RPBE": -2.54, "BEEF-vdW": -2.61, "r²SCAN+rVV10": -2.86}, {"member": "Ir at 0.0 and 4.4 Å in Ir(111)", "note": "At 0.0 Å the guest lies 1.8 Å off the site, beside or over the vacancy, rather than in it. At 4.4 Å the guest lies 1.8 Å off the site, beside or over the vacancy, rather than in it. The state at 0.0 Å isn't the lowest that was found. A structure with the guest over 2.4 Å from the site lies 0.86 eV lower, in rev-vdW-DF2 on the structures' mesh, and such structures weren't sought for themselves.", "rev-vdW-DF2": -0.8, "RPBE": -0.64, "BEEF-vdW": -0.8, "r²SCAN+rVV10": -0.74}, {"member": "Ir at 0.0 and 4.6 Å in Ir(211)", "note": "At 0.0 Å the guest lies 1.9 Å off the site, beside or over the vacancy, rather than in it. At 4.6 Å the guest lies 2.2 Å off the site, beside or over the vacancy, rather than in it. The state at 0.7 Å isn't the lowest that was found. A structure with one of the film's atoms moved by over 1.5 Å lies 1.50 eV lower, in rev-vdW-DF2 on the structures' mesh, and such structures weren't sought for themselves.", "rev-vdW-DF2": -2.57, "RPBE": -2.31, "BEEF-vdW": -2.45, "r²SCAN+rVV10": -2.61}, {"member": "Ir at 0.6 and 3.5 Å in IrSi(011)", "note": "At 0.6 Å the guest lies 1.5 Å off the site, beside or over the vacancy, rather than in it. At 3.5 Å the guest lies 0.9 Å off the site, beside or over the vacancy, rather than in it. The state at 3.5 Å has a whole plane of the film shifted sideways by 0.3 Å, so its energy may depend on the slab's size.", "rev-vdW-DF2": -0.19, "RPBE": -0.22, "BEEF-vdW": -0.22}, {"member": "Mo at 0.0 and 4.0 Å in Mo(321)", "note": "At 0.0 Å the guest lies 1.0 Å off the site, beside or over the vacancy, rather than in it. At 4.0 Å the guest lies 1.4 Å off the site, beside or over the vacancy, rather than in it. The state at 0.7 Å isn't the lowest that was found. A structure with one of the film's atoms moved by over 1.5 Å lies 0.52 eV lower, in rev-vdW-DF2 on the structures' mesh, and such structures weren't sought for themselves. The state at 2.3 Å has one of the film's atoms 1.4 Å off its site, so its energy includes that rearrangement.", "rev-vdW-DF2": -2.81, "RPBE": -2.78, "BEEF-vdW": -2.93, "r²SCAN+rVV10": -3.16}, {"member": "Mo at 0.0 and 4.4 Å in Mo(110)", "note": "At 0.0 Å the guest lies 1.1 Å off the site, beside or over the vacancy, rather than in it. At 4.4 Å the guest lies 1.2 Å off the site, beside or over the vacancy, rather than in it. The state at 2.1 Å has one of the film's atoms 1.5 Å off its site, so its energy includes that rearrangement.", "rev-vdW-DF2": -1.43, "RPBE": -1.41, "BEEF-vdW": -1.54, "r²SCAN+rVV10": -1.64}, {"member": "Mo at 0.0 and 4.6 Å in Mo(100)", "note": "At 0.0 Å the guest lies 1.0 Å off the site, beside or over the vacancy, rather than in it. At 4.6 Å the guest lies 1.4 Å off the site, beside or over the vacancy, rather than in it. The state at 0.0 Å isn't the lowest that was found. A structure with the guest over 2.4 Å from the site lies 0.24 eV lower, in rev-vdW-DF2 on the structures' mesh, and such structures weren't sought for themselves. The state at 1.4 Å isn't the lowest that was found. A structure with one of the film's atoms moved by over 1.5 Å lies 0.20 eV lower, in rev-vdW-DF2 on the structures' mesh, and such structures weren't sought for themselves.", "rev-vdW-DF2": -2.75, "RPBE": -2.72, "BEEF-vdW": -2.86, "r²SCAN+rVV10": -3.13}, {"member": "Mo at 0.0 and 5.2 Å in Mo(111)", "note": "At 0.0 Å the guest lies 1.0 Å off the site, beside or over the vacancy, rather than in it. At 5.2 Å the guest lies 1.2 Å off the site, beside or over the vacancy, rather than in it. The state at 0.7 Å has one of the film's atoms 1.3 Å off its site, so its energy includes that rearrangement. The state at 0.7 Å isn't the lowest that was found. A structure with one of the film's atoms moved by over 1.5 Å lies 0.52 eV lower, in rev-vdW-DF2 on the structures' mesh, and such structures weren't sought for themselves. The state at 2.5 Å isn't the lowest that was found. A structure with one of the film's atoms moved by over 1.5 Å lies 1.20 eV lower, in rev-vdW-DF2 on the structures' mesh, and such structures weren't sought for themselves.", "rev-vdW-DF2": -2.24, "RPBE": -2.21, "BEEF-vdW": -2.37, "r²SCAN+rVV10": -2.55}, {"member": "Mo at 0.6 and 4.1 Å in Mo₃Si(110)", "note": "At 0.6 Å the guest lies 1.2 Å off the site, beside or over the vacancy, rather than in it. At 4.1 Å the guest lies 1.0 Å off the site, beside or over the vacancy, rather than in it. The state at 2.4 Å has one of the film's atoms 1.3 Å off its site, so its energy includes that rearrangement.", "RPBE": -0.13, "BEEF-vdW": -0.19, "r²SCAN+rVV10": -0.13}, {"member": "N at 0.0 and 4.3 Å in TiN(100)", "note": "The state at 0.0 Å may be a magnet, as its test with spin gave no usable energy."}, {"member": "N at 0.0 and 4.8 Å in ε-TaN(10-11)", "note": "The state at 4.8 Å may be a magnet, as its test with spin gave no usable energy.", "rev-vdW-DF2": 0.9, "RPBE": 0.97, "BEEF-vdW": 0.95, "r²SCAN+rVV10": 0.89}, {"member": "Nb at 0.0 and 4.6 Å in Nb(110)", "note": "At 0.0 Å the guest lies 1.3 Å off the site, beside or over the vacancy, rather than in it. At 4.6 Å the guest lies 1.4 Å off the site, beside or over the vacancy, rather than in it. The state at 2.2 Å isn't the lowest that was found. A structure with one of the film's atoms moved by over 1.5 Å lies 1.78 eV lower, in rev-vdW-DF2 on the structures' mesh, and such structures weren't sought for themselves.", "rev-vdW-DF2": -1.5, "RPBE": -1.5, "BEEF-vdW": -1.59, "r²SCAN+rVV10": -1.6}, {"member": "Ni at 0.0 and 4.0 Å in Ni(111)", "note": "At 0.0 Å the guest lies 1.6 Å off the site, beside or over the vacancy, rather than in it. At 4.0 Å the guest lies 1.6 Å off the site, beside or over the vacancy, rather than in it.", "rev-vdW-DF2": -0.72, "RPBE": -0.64, "BEEF-vdW": -0.72, "r²SCAN+rVV10": -0.68}, {"member": "Ni at 0.0 and 4.4 Å in δ-Ni₂Si(100)", "note": "At 0.0 Å the guest lies 0.9 Å off the site, beside or over the vacancy, rather than in it. At 4.4 Å the guest lies 1.7 Å off the site, beside or over the vacancy, rather than in it. The clean slab may be a magnet, as its test with spin gave no usable energy.", "rev-vdW-DF2": -1.65, "RPBE": -1.54, "BEEF-vdW": -1.71, "r²SCAN+rVV10": -1.9}, {"member": "Ni at 0.0 and 5.2 Å in Ni(100)", "note": "At 0.0 Å the guest lies 1.8 Å off the site, beside or over the vacancy, rather than in it. At 5.2 Å the guest lies 1.6 Å off the site, beside or over the vacancy, rather than in it.", "rev-vdW-DF2": -1.28, "RPBE": -1.26, "BEEF-vdW": -1.26, "r²SCAN+rVV10": -1.63}, {"member": "Ni at 0.1 and 5.0 Å in NiSi(010)", "note": "At 0.1 Å the guest lies 1.8 Å off the site, beside or over the vacancy, rather than in it. At 5.0 Å the guest lies 0.9 Å off the site, beside or over the vacancy, rather than in it. The state at 0.1 Å has one of the film's atoms 1.4 Å off its site, so its energy includes that rearrangement.", "rev-vdW-DF2": -1.68, "RPBE": -1.82, "BEEF-vdW": -1.83, "r²SCAN+rVV10": -1.95}, {"member": "Ni at 0.2 and 4.2 Å in NiAl(110)", "note": "At 0.2 Å the guest lies 1.4 Å off the site, beside or over the vacancy, rather than in it. At 4.2 Å the guest lies 1.2 Å off the site, beside or over the vacancy, rather than in it. The state at 2.1 Å isn't the lowest that was found. A structure with the guest over 2.4 Å from the site lies 1.21 eV lower, in rev-vdW-DF2 on the structures' mesh, and such structures weren't sought for themselves.", "rev-vdW-DF2": -0.9, "RPBE": -0.91, "BEEF-vdW": -0.95, "r²SCAN+rVV10": -1.12}, {"member": "Ni at 0.3 and 4.0 Å in NiSi(111)", "note": "At 0.3 Å the guest lies 1.1 Å off the site, beside or over the vacancy, rather than in it. At 4.0 Å the guest lies 1.0 Å off the site, beside or over the vacancy, rather than in it.", "rev-vdW-DF2": -0.74, "RPBE": -0.83, "BEEF-vdW": -0.9, "r²SCAN+rVV10": -0.77}, {"member": "Ni at 0.7 and 3.8 Å in NiSi₂(111)", "note": "At 0.7 Å the guest lies 0.8 Å off the site, beside or over the vacancy, rather than in it. At 3.8 Å the guest lies 1.3 Å off the site, beside or over the vacancy, rather than in it. The state at 3.8 Å has a whole plane of the film shifted sideways by 0.4 Å, so its energy may depend on the slab's size.", "rev-vdW-DF2": -0.23, "RPBE": -0.24, "BEEF-vdW": -0.23, "r²SCAN+rVV10": -0.36}, {"member": "Ni at 1.4 and 4.3 Å in NiAl(100)", "note": "At 1.4 Å the guest lies 2.0 Å off the site, beside or over the vacancy, rather than in it. At 4.3 Å the guest lies 1.5 Å off the site, beside or over the vacancy, rather than in it. The clean slab may be a magnet, as its test with spin gave no usable energy. The state at 4.3 Å may be a magnet, as its test with spin gave no usable energy.", "rev-vdW-DF2": -2.46, "RPBE": -2.54, "BEEF-vdW": -2.56, "r²SCAN+rVV10": -2.96}, {"member": "Pd at 0.0 and 3.9 Å in Pd(100)", "note": "At 0.0 Å the guest lies 2.2 Å off the site, beside or over the vacancy, rather than in it. At 3.9 Å the guest lies 2.2 Å off the site, beside or over the vacancy, rather than in it. The state at 1.9 Å isn't the lowest that was found. A structure with one of the film's atoms moved by over 1.5 Å lies 0.11 eV lower, in rev-vdW-DF2 on the structures' mesh, and such structures weren't sought for themselves.", "rev-vdW-DF2": -0.74, "RPBE": -0.57, "BEEF-vdW": -0.54, "r²SCAN+rVV10": -0.68}, {"member": "Pd at 0.0 and 4.5 Å in Pd(111)", "note": "At 0.0 Å the guest lies 2.0 Å off the site, beside or over the vacancy, rather than in it. At 4.5 Å the guest lies 2.0 Å off the site, beside or over the vacancy, rather than in it.", "rev-vdW-DF2": -0.56, "RPBE": -0.42, "BEEF-vdW": -0.52, "r²SCAN+rVV10": -0.52}, {"member": "Pt at 1.0 and 4.0 Å in PtSi(011)", "note": "At 1.0 Å the guest lies 0.9 Å off the site, beside or over the vacancy, rather than in it. At 4.0 Å the guest lies 1.1 Å off the site, beside or over the vacancy, rather than in it.", "rev-vdW-DF2": 0.07, "RPBE": 0.14, "BEEF-vdW": 0.02, "r²SCAN+rVV10": 0.08}, {"member": "Rh at 0.0 and 3.7 Å in Rh(100)", "note": "At 0.0 Å the guest lies 2.0 Å off the site, beside or over the vacancy, rather than in it. At 3.7 Å the guest lies 1.9 Å off the site, beside or over the vacancy, rather than in it.", "rev-vdW-DF2": -1.97, "RPBE": -1.83, "BEEF-vdW": -1.85, "r²SCAN+rVV10": -2.11}, {"member": "Rh at 0.0 and 4.3 Å in Rh(111)", "note": "At 0.0 Å the guest lies 1.8 Å off the site, beside or over the vacancy, rather than in it. At 4.3 Å the guest lies 1.8 Å off the site, beside or over the vacancy, rather than in it. The state at 0.0 Å isn't the lowest that was found. A structure with the guest over 2.4 Å from the site lies 0.08 eV lower, in rev-vdW-DF2 on the structures' mesh, and such structures weren't sought for themselves.", "rev-vdW-DF2": -0.96, "RPBE": -0.82, "BEEF-vdW": -0.93, "r²SCAN+rVV10": -0.94}, {"member": "Rh at 0.0 and 4.5 Å in Rh(211)", "note": "At 0.0 Å the guest lies 1.9 Å off the site, beside or over the vacancy, rather than in it. At 4.5 Å the guest lies 2.0 Å off the site, beside or over the vacancy, rather than in it. The state at 0.7 Å isn't the lowest that was found. A structure with one of the film's atoms moved by over 1.5 Å lies 0.76 eV lower, in rev-vdW-DF2 on the structures' mesh, and such structures weren't sought for themselves. The state at 2.2 Å isn't the lowest that was found. A structure with one of the film's atoms moved by over 1.5 Å lies 0.42 eV lower, in rev-vdW-DF2 on the structures' mesh, and such structures weren't sought for themselves.", "rev-vdW-DF2": -2.13, "RPBE": -1.89, "BEEF-vdW": -1.95, "r²SCAN+rVV10": -2.2}, {"member": "Rh at 0.0 and 5.2 Å in Rh(110)", "note": "At 0.0 Å the guest lies 1.7 Å off the site, beside or over the vacancy, rather than in it. At 5.2 Å the guest lies 1.8 Å off the site, beside or over the vacancy, rather than in it.", "rev-vdW-DF2": -1.55, "RPBE": -1.34, "BEEF-vdW": -1.42, "r²SCAN+rVV10": -1.53}, {"member": "Rh at 0.2 and 4.3 Å in RhAl(110)", "note": "At 0.2 Å the guest lies 1.4 Å off the site, beside or over the vacancy, rather than in it. At 4.3 Å the guest lies 1.1 Å off the site, beside or over the vacancy, rather than in it. The state at 2.3 Å isn't the lowest that was found. A structure with the guest over 2.4 Å from the site lies 1.27 eV lower, in rev-vdW-DF2 on the structures' mesh, and such structures weren't sought for themselves.", "rev-vdW-DF2": -1.4, "RPBE": -1.34, "BEEF-vdW": -1.34, "r²SCAN+rVV10": -1.6}, {"member": "Rh at 0.5 and 3.3 Å in MnP-type RhSi(011)", "note": "At 0.5 Å the guest lies 0.9 Å off the site, beside or over the vacancy, rather than in it. At 3.3 Å the guest lies 1.0 Å off the site, beside or over the vacancy, rather than in it. The state at 3.3 Å has a whole plane of the film shifted sideways by 0.4 Å, so its energy may depend on the slab's size.", "rev-vdW-DF2": -0.11, "RPBE": -0.08, "BEEF-vdW": -0.13, "r²SCAN+rVV10": -0.13}, {"member": "Ru at 0.0 and 3.9 Å in Ru(10-15)", "note": "At 0.0 Å the guest lies 0.8 Å off the site, beside or over the vacancy, rather than in it. At 3.9 Å the guest lies 1.8 Å off the site, beside or over the vacancy, rather than in it.", "rev-vdW-DF2": -2.3, "RPBE": -1.99, "BEEF-vdW": -2.17, "r²SCAN+rVV10": -2.35}, {"member": "Ru at 0.0 and 4.2 Å in Ru(0001)", "note": "At 0.0 Å the guest lies 1.3 Å off the site, beside or over the vacancy, rather than in it. At 4.2 Å the guest lies 1.6 Å off the site, beside or over the vacancy, rather than in it. The state at 0.0 Å isn't the lowest that was found. A structure with the guest over 2.4 Å from the site lies 0.30 eV lower, in rev-vdW-DF2 on the structures' mesh, and such structures weren't sought for themselves.", "rev-vdW-DF2": -1.46, "RPBE": -1.3, "BEEF-vdW": -1.43, "r²SCAN+rVV10": -1.47}, {"member": "Ru at 0.0 and 4.2 Å in RuAl(110)", "note": "At 0.0 Å the guest lies 2.1 Å off the site, beside or over the vacancy, rather than in it. At 4.2 Å the guest lies 2.2 Å off the site, beside or over the vacancy, rather than in it.", "rev-vdW-DF2": -1.73, "RPBE": -1.47, "BEEF-vdW": -1.6, "r²SCAN+rVV10": -1.72}, {"member": "Ru at 0.0 and 4.4 Å in Ru(10-11)", "note": "At 0.0 Å the guest lies 1.9 Å off the site, beside or over the vacancy, rather than in it. At 4.4 Å the guest lies 1.6 Å off the site, beside or over the vacancy, rather than in it. The state at 2.3 Å isn't the lowest that was found. A structure with one of the film's atoms moved by over 1.5 Å lies 0.63 eV lower, in rev-vdW-DF2 on the structures' mesh, and such structures weren't sought for themselves.", "rev-vdW-DF2": -2.61, "RPBE": -2.46, "BEEF-vdW": -2.51, "r²SCAN+rVV10": -2.73}, {"member": "Ru at 0.0 and 4.6 Å in Ru(10-10)", "note": "At 0.0 Å the guest lies 0.9 Å off the site, beside or over the vacancy, rather than in it. At 4.6 Å the guest lies 1.6 Å off the site, beside or over the vacancy, rather than in it.", "rev-vdW-DF2": -2.15, "RPBE": -1.88, "BEEF-vdW": -2.02, "r²SCAN+rVV10": -2.19}, {"member": "Ru at 0.2 and 4.2 Å in CsCl-type RuSi(110)", "note": "At 0.2 Å the guest lies 2.2 Å off the site, beside or over the vacancy, rather than in it. At 4.2 Å the guest lies 2.1 Å off the site, beside or over the vacancy, rather than in it. The state at 2.2 Å isn't the lowest that was found. A structure with the guest over 2.4 Å from the site lies 0.51 eV lower, in rev-vdW-DF2 on the structures' mesh, and such structures weren't sought for themselves.", "rev-vdW-DF2": -1.41, "RPBE": -1.34, "BEEF-vdW": -1.43, "r²SCAN+rVV10": -1.51}, {"member": "Ru at 1.3 and 4.3 Å in RuAl(100)", "note": "At 1.3 Å the guest lies 2.0 Å off the site, beside or over the vacancy, rather than in it. At 4.3 Å the guest lies 2.2 Å off the site, beside or over the vacancy, rather than in it.", "rev-vdW-DF2": -0.01, "RPBE": 0.06, "BEEF-vdW": -0.15, "r²SCAN+rVV10": 0.12}, {"member": "Sc at 0.0 and 4.8 Å in ScSi(010)", "note": "At 0.0 Å the guest lies 1.9 Å off the site, beside or over the vacancy, rather than in it. At 4.8 Å the guest lies 2.0 Å off the site, beside or over the vacancy, rather than in it. The state at 2.6 Å may be a magnet, as its test with spin gave no usable energy. The state at 2.6 Å isn't the lowest that was found. A structure with the guest over 2.4 Å from the site lies 0.64 eV lower, in rev-vdW-DF2 on the structures' mesh, and such structures weren't sought for themselves. The state at 4.8 Å may be a magnet, as its test with spin gave no usable energy. The state at 4.8 Å isn't the lowest that was found. A structure with the guest over 2.4 Å from the site lies 0.17 eV lower, in rev-vdW-DF2 on the structures' mesh, and such structures weren't sought for themselves.", "rev-vdW-DF2": -1.4, "RPBE": -1.4, "BEEF-vdW": -1.43, "r²SCAN+rVV10": -1.45}, {"member": "Sc at 0.2 and 4.9 Å in Al₃Sc(111)", "note": "At 0.2 Å the guest lies 1.9 Å off the site, beside or over the vacancy, rather than in it. At 4.9 Å the guest lies 2.0 Å off the site, beside or over the vacancy, rather than in it. The state at 0.2 Å isn't the lowest that was found. A structure with one of the film's atoms moved by over 1.5 Å lies 0.29 eV lower, in rev-vdW-DF2 on the structures' mesh, and such structures weren't sought for themselves.", "rev-vdW-DF2": -0.49, "RPBE": -0.37, "BEEF-vdW": -0.52, "r²SCAN+rVV10": -0.49}, {"member": "Si at 0.0 and 3.2 Å in Mo₃Si(110)", "note": "At 3.2 Å the guest lies 1.2 Å off the site, beside or over the vacancy, rather than in it.", "rev-vdW-DF2": -1.68, "RPBE": -1.74, "BEEF-vdW": -1.84, "r²SCAN+rVV10": -1.92}, {"member": "Si at 0.0 and 3.8 Å in CoSi₂(110)", "note": "At 0.0 Å the guest lies 0.8 Å off the site, beside or over the vacancy, rather than in it.", "rev-vdW-DF2": -0.34, "RPBE": -0.45, "BEEF-vdW": -0.39, "r²SCAN+rVV10": -0.44}, {"member": "Si at 0.0 and 4.1 Å in NbSi₂(10-12)", "note": "At 0.0 Å the guest lies 1.9 Å off the site, beside or over the vacancy, rather than in it.", "rev-vdW-DF2": -1.14, "RPBE": -1.34, "BEEF-vdW": -1.34, "r²SCAN+rVV10": -1.36}, {"member": "Si at 0.0 and 4.2 Å in CsCl-type RuSi(110)", "note": "At 0.0 Å the guest lies 1.3 Å off the site, beside or over the vacancy, rather than in it. At 4.2 Å the guest lies 1.5 Å off the site, beside or over the vacancy, rather than in it.", "rev-vdW-DF2": 0.16, "RPBE": 0.06, "BEEF-vdW": 0.02, "r²SCAN+rVV10": 0.13}, {"member": "Si at 0.0 and 4.2 Å in MnP-type RhSi(011)", "rev-vdW-DF2": -0.84, "RPBE": -0.95, "BEEF-vdW": -0.9, "r²SCAN+rVV10": -0.81}, {"member": "Si at 0.0 and 4.2 Å in TaSi₂(10-12)", "rev-vdW-DF2": -0.89, "RPBE": -1.04, "BEEF-vdW": -1.04, "r²SCAN+rVV10": -1.07}, {"member": "Si at 0.0 and 4.4 Å in C54-TiSi₂(111)", "note": "At 0.0 Å the guest lies 1.0 Å off the site, beside or over the vacancy, rather than in it. At 4.4 Å the guest lies 1.6 Å off the site, beside or over the vacancy, rather than in it. The state at 0.6 Å has one of the film's atoms 1.5 Å off its site, so its energy includes that rearrangement.", "rev-vdW-DF2": -1.6, "RPBE": -1.65, "BEEF-vdW": -1.72, "r²SCAN+rVV10": -1.65}, {"member": "Si at 0.0 and 4.4 Å in CoSi(100)", "note": "The clean slab may be a magnet, as its test with spin gave no usable energy.", "rev-vdW-DF2": -1.18, "RPBE": -1.31, "BEEF-vdW": -1.37, "r²SCAN+rVV10": -1.37}, {"member": "Si at 0.0 and 4.4 Å in tetragonal WSi₂(112)", "note": "At 0.0 Å the guest lies 1.8 Å off the site, beside or over the vacancy, rather than in it.", "rev-vdW-DF2": -1.61, "RPBE": -1.68, "BEEF-vdW": -1.79, "r²SCAN+rVV10": -1.95}, {"member": "Si at 0.0 and 4.5 Å in IrSi(011)", "rev-vdW-DF2": -1.02, "RPBE": -1.12, "BEEF-vdW": -1.08, "r²SCAN+rVV10": -1.06}, {"member": "Si at 0.0 and 4.6 Å in C54-TiSi₂(131)", "note": "At 0.0 Å the guest lies 0.9 Å off the site, beside or over the vacancy, rather than in it. At 4.6 Å the guest lies 1.6 Å off the site, beside or over the vacancy, rather than in it. The state at 0.5 Å has one of the film's atoms 1.2 Å off its site, so its energy includes that rearrangement.", "rev-vdW-DF2": -1.3, "RPBE": -1.28, "BEEF-vdW": -1.38, "r²SCAN+rVV10": -1.24}, {"member": "Si at 0.0 and 4.6 Å in NiSi₂(111)", "note": "At 0.0 Å the guest lies 0.8 Å off the site, beside or over the vacancy, rather than in it. At 4.6 Å the guest lies 1.0 Å off the site, beside or over the vacancy, rather than in it. The state at 1.4 Å isn't the lowest that was found. A structure with one of the film's atoms moved by over 1.5 Å lies 0.63 eV lower, in rev-vdW-DF2 on the structures' mesh, and such structures weren't sought for themselves. The state at 3.0 Å has a whole plane of the film shifted sideways by 0.3 Å, so its energy may depend on the slab's size. The state at 4.6 Å has a whole plane of the film shifted sideways by 0.3 Å, so its energy may depend on the slab's size.", "rev-vdW-DF2": -0.53, "RPBE": -0.63, "BEEF-vdW": -0.59, "r²SCAN+rVV10": -0.58}, {"member": "Si at 0.0 and 4.9 Å in NiSi(111)", "note": "At 0.0 Å the guest lies 2.0 Å off the site, beside or over the vacancy, rather than in it. The state at 2.5 Å isn't the lowest that was found. A structure with one of the film's atoms moved by over 1.5 Å lies 0.13 eV lower, in rev-vdW-DF2 on the structures' mesh, and such structures weren't sought for themselves.", "rev-vdW-DF2": -0.78, "RPBE": -1.09, "BEEF-vdW": -1.11, "r²SCAN+rVV10": -0.93}, {"member": "Si at 0.0 and 5.0 Å in NiSi(010)", "note": "The state at 1.6 Å isn't the lowest that was found. A structure with one of the film's atoms moved by over 1.5 Å lies 0.28 eV lower, in rev-vdW-DF2 on the structures' mesh, and such structures weren't sought for themselves.", "rev-vdW-DF2": -0.66, "RPBE": -0.81, "BEEF-vdW": -0.77, "r²SCAN+rVV10": -0.73}, {"member": "Si at 0.0 and 5.0 Å in TiSi(210)", "rev-vdW-DF2": -0.44, "RPBE": -0.49, "BEEF-vdW": -0.52, "r²SCAN+rVV10": -0.5}, {"member": "Si at 0.0 and 5.1 Å in PtSi(011)", "note": "At 5.1 Å the guest lies 2.1 Å off the site, beside or over the vacancy, rather than in it. The state at 0.0 Å isn't the lowest that was found. A structure with the guest over 2.4 Å from the site lies 0.48 eV lower, in rev-vdW-DF2 on the structures' mesh, and such structures weren't sought for themselves.", "rev-vdW-DF2": -0.24, "RPBE": -0.13, "BEEF-vdW": -0.02, "r²SCAN+rVV10": -0.16}, {"member": "Si at 0.0 and 5.1 Å in Ti₅Si₃(0001)", "rev-vdW-DF2": -1.24, "RPBE": -1.35, "BEEF-vdW": -1.35, "r²SCAN+rVV10": -1.34}, {"member": "Si at 0.0 and 5.4 Å in C49-TiSi₂(021)", "rev-vdW-DF2": -0.79, "RPBE": -0.89, "BEEF-vdW": -0.91, "r²SCAN+rVV10": -0.86}, {"member": "Si at 0.0 and 5.6 Å in ZrSi₂(021)", "note": "The state at 0.4 Å isn't the lowest that was found. A structure with the guest over 2.4 Å from the site lies 0.46 eV lower, in rev-vdW-DF2 on the structures' mesh, and such structures weren't sought for themselves.", "rev-vdW-DF2": -0.71, "RPBE": -0.79, "BEEF-vdW": -0.78, "r²SCAN+rVV10": -0.72}, {"member": "Si at 0.0 and 6.1 Å in CoSi₂(111)", "note": "The state at 1.5 Å has a whole plane of the film shifted sideways by 0.3 Å, so its energy may depend on the slab's size. The state at 4.5 Å has a whole plane of the film shifted sideways by 0.4 Å, so its energy may depend on the slab's size. The state at 4.5 Å isn't the lowest that was found. A structure with whole planes of the film slid sideways lies 0.05 eV lower, in rev-vdW-DF2 on the structures' mesh, and such structures weren't sought for themselves. The state at 6.1 Å has a whole plane of the film shifted sideways by 0.3 Å, so its energy may depend on the slab's size.", "rev-vdW-DF2": -0.41, "RPBE": -0.59, "BEEF-vdW": -0.57, "r²SCAN+rVV10": -0.63}, {"member": "Si at 0.4 and 5.4 Å in ScSi(010)", "note": "The state at 5.4 Å may be a magnet, as its test with spin gave no usable energy.", "rev-vdW-DF2": -0.07, "RPBE": -0.01, "BEEF-vdW": -0.05, "r²SCAN+rVV10": 0.01}, {"member": "Si at 0.6 and 3.5 Å in δ-Ni₂Si(100)", "note": "The clean slab may be a magnet, as its test with spin gave no usable energy.", "rev-vdW-DF2": -0.58, "RPBE": -0.54, "BEEF-vdW": -0.6, "r²SCAN+rVV10": -0.68}, {"member": "Ta at 0.0 and 4.6 Å in Ta(110)", "note": "At 0.0 Å the guest lies 1.3 Å off the site, beside or over the vacancy, rather than in it. At 4.6 Å the guest lies 1.5 Å off the site, beside or over the vacancy, rather than in it. The state at 2.2 Å isn't the lowest that was found. A structure with one of the film's atoms moved by over 1.5 Å lies 1.65 eV lower, in rev-vdW-DF2 on the structures' mesh, and such structures weren't sought for themselves.", "rev-vdW-DF2": -1.52, "RPBE": -1.54, "BEEF-vdW": -1.66, "r²SCAN+rVV10": -1.68}, {"member": "Ta at 0.6 and 3.7 Å in ε-TaN(10-11)", "note": "At 0.6 Å the guest lies 1.3 Å off the site, beside or over the vacancy, rather than in it. At 3.7 Å the guest lies 1.4 Å off the site, beside or over the vacancy, rather than in it. The state at 0.9 Å has one of the film's atoms 1.4 Å off its site, so its energy includes that rearrangement. The state at 3.7 Å isn't the lowest that was found. A structure with one of the film's atoms moved by over 1.5 Å lies 2.68 eV lower, in rev-vdW-DF2 on the structures' mesh, and such structures weren't sought for themselves.", "rev-vdW-DF2": -4.72, "RPBE": -4.53, "BEEF-vdW": -4.67, "r²SCAN+rVV10": -4.87}, {"member": "Ta at 0.8 and 4.2 Å in TaSi₂(10-12)", "note": "At 0.8 Å the guest lies 1.5 Å off the site, beside or over the vacancy, rather than in it. At 4.2 Å the guest lies 1.4 Å off the site, beside or over the vacancy, rather than in it. The state at 0.8 Å isn't the lowest that was found. A structure with one of the film's atoms moved by over 1.5 Å lies 1.16 eV lower, in rev-vdW-DF2 on the structures' mesh, and such structures weren't sought for themselves. The state at 1.2 Å isn't the lowest that was found. A structure with the guest over 2.4 Å from the site lies 0.56 eV lower, in rev-vdW-DF2 on the structures' mesh, and such structures weren't sought for themselves. The state at 3.3 Å has one of the film's atoms 1.3 Å off its site, so its energy includes that rearrangement. The state at 4.2 Å has one of the film's atoms 1.3 Å off its site, so its energy includes that rearrangement. The state at 4.2 Å isn't the lowest that was found. A structure with the guest over 2.4 Å from the site lies 0.25 eV lower, in rev-vdW-DF2 on the structures' mesh, and such structures weren't sought for themselves.", "rev-vdW-DF2": -1.35, "RPBE": -1.37, "BEEF-vdW": -1.59, "r²SCAN+rVV10": -1.53}, {"member": "Ta at 1.3 and 4.0 Å in Al₃Ta(110)", "note": "At 1.3 Å the guest lies 1.8 Å off the site, beside or over the vacancy, rather than in it. At 4.0 Å the guest lies 1.8 Å off the site, beside or over the vacancy, rather than in it.", "rev-vdW-DF2": -0.1, "RPBE": 0.05, "BEEF-vdW": -0.07, "r²SCAN+rVV10": -0.02}, {"member": "Ti at 0.0 and 4.5 Å in Ti(0001)", "note": "At 0.0 Å the guest lies 1.8 Å off the site, beside or over the vacancy, rather than in it. At 4.5 Å the guest lies 1.9 Å off the site, beside or over the vacancy, rather than in it. The clean slab is 0.02 eV lower with spin in rev-vdW-DF2, with a moment of 5.1 μB. Every method's energy includes that gain, and the structure wasn't relaxed with it. The state at 2.2 Å has a whole plane of the film shifted sideways by 0.4 Å, so its energy may depend on the slab's size. The state at 2.2 Å isn't the lowest that was found. A structure with one of the film's atoms moved by over 1.5 Å lies 1.60 eV lower, in rev-vdW-DF2 on the structures' mesh, and such structures weren't sought for themselves. The state at 4.5 Å isn't the lowest that was found. A structure with one of the film's atoms moved by over 1.5 Å lies 2.09 eV lower, in rev-vdW-DF2 on the structures' mesh, and such structures weren't sought for themselves.", "rev-vdW-DF2": -1.45, "RPBE": -1.46, "BEEF-vdW": -1.59, "r²SCAN+rVV10": -1.76}, {"member": "Ti at 0.0 and 4.6 Å in C54-TiSi₂(131)", "note": "At 0.0 Å the guest lies 1.2 Å off the site, beside or over the vacancy, rather than in it. At 4.6 Å the guest lies 1.4 Å off the site, beside or over the vacancy, rather than in it. The state at 0.0 Å isn't the lowest that was found. A structure with the guest over 2.4 Å from the site lies 0.33 eV lower, in rev-vdW-DF2 on the structures' mesh, and such structures weren't sought for themselves. The state at 0.6 Å isn't the lowest that was found. A structure with one of the film's atoms moved by over 1.5 Å lies 0.89 eV lower, in rev-vdW-DF2 on the structures' mesh, and such structures weren't sought for themselves. The state at 2.8 Å isn't the lowest that was found. A structure with one of the film's atoms moved by over 1.5 Å lies 1.04 eV lower, in rev-vdW-DF2 on the structures' mesh, and such structures weren't sought for themselves.", "rev-vdW-DF2": -2.17, "RPBE": -2.08, "BEEF-vdW": -2.19, "r²SCAN+rVV10": -2.23}, {"member": "Ti at 0.2 and 4.2 Å in TiN(100)", "note": "At 0.2 Å the guest lies 2.0 Å off the site, beside or over the vacancy, rather than in it. At 4.2 Å the guest lies 0.9 Å off the site, beside or over the vacancy, rather than in it. The state at 0.2 Å has one of the film's atoms 1.3 Å off its site, so its energy includes that rearrangement. The state at 2.2 Å isn't the lowest that was found. A structure with one of the film's atoms moved by over 1.5 Å lies 2.18 eV lower, in rev-vdW-DF2 on the structures' mesh, and such structures weren't sought for themselves. The state at 4.2 Å may be a magnet, as its test with spin gave no usable energy.", "rev-vdW-DF2": -1.81, "RPBE": -2.07, "BEEF-vdW": -2.03, "r²SCAN+rVV10": -2.39}, {"member": "Ti at 0.2 and 5.1 Å in Ti₅Si₃(0001)", "note": "At 0.2 Å the guest lies 2.3 Å off the site, beside or over the vacancy, rather than in it. At 5.1 Å the guest lies 2.3 Å off the site, beside or over the vacancy, rather than in it.", "rev-vdW-DF2": -1.79, "RPBE": -1.72, "BEEF-vdW": -1.87, "r²SCAN+rVV10": -1.88}, {"member": "Ti at 0.4 and 5.1 Å in TiSi(210)", "note": "At 0.4 Å the guest lies 1.6 Å off the site, beside or over the vacancy, rather than in it. At 5.1 Å the guest lies 1.5 Å off the site, beside or over the vacancy, rather than in it. The state at 0.8 Å may be a magnet, as its test with spin gave no usable energy. The state at 0.8 Å isn't the lowest that was found. A structure with the guest over 2.4 Å from the site lies 0.51 eV lower, in rev-vdW-DF2 on the structures' mesh, and such structures weren't sought for themselves.", "rev-vdW-DF2": -1.29, "RPBE": -1.22, "BEEF-vdW": -1.33, "r²SCAN+rVV10": -1.33}, {"member": "Ti at 1.0 and 4.5 Å in C49-TiSi₂(021)", "note": "At 1.0 Å the guest lies 2.2 Å off the site, beside or over the vacancy, rather than in it. At 4.5 Å the guest lies 1.9 Å off the site, beside or over the vacancy, rather than in it. The state at 1.0 Å isn't the lowest that was found. A structure with one of the film's atoms moved by over 1.5 Å lies 0.27 eV lower, in rev-vdW-DF2 on the structures' mesh, and such structures weren't sought for themselves.", "rev-vdW-DF2": -0.9, "RPBE": -0.9, "BEEF-vdW": -1.0, "r²SCAN+rVV10": -0.87}, {"member": "Ti at 1.0 and 4.7 Å in C54-TiSi₂(111)", "note": "At 1.0 Å the guest lies 2.4 Å off the site, beside or over the vacancy, rather than in it. At 4.7 Å the guest lies 1.8 Å off the site, beside or over the vacancy, rather than in it. The state at 4.7 Å isn't the lowest that was found. A structure with one of the film's atoms moved by over 1.5 Å lies 0.62 eV lower, in rev-vdW-DF2 on the structures' mesh, and such structures weren't sought for themselves.", "rev-vdW-DF2": -1.94, "RPBE": -1.94, "BEEF-vdW": -2.09, "r²SCAN+rVV10": -2.04}, {"member": "Ti at 1.3 and 4.0 Å in Al₃Ti(110)", "note": "At 1.3 Å the guest lies 1.9 Å off the site, beside or over the vacancy, rather than in it. At 4.0 Å the guest lies 1.8 Å off the site, beside or over the vacancy, rather than in it. The state at 1.3 Å isn't the lowest that was found. A structure with one of the film's atoms moved by over 1.5 Å lies 0.37 eV lower, in rev-vdW-DF2 on the structures' mesh, and such structures weren't sought for themselves.", "rev-vdW-DF2": -0.04, "RPBE": 0.08, "BEEF-vdW": -0.04, "r²SCAN+rVV10": 0.05}, {"member": "Ti at 1.3 and 4.2 Å in γ-TiAl(110)", "note": "At 1.3 Å the guest lies 1.9 Å off the site, beside or over the vacancy, rather than in it. At 4.2 Å the guest lies 1.8 Å off the site, beside or over the vacancy, rather than in it. The state at 1.3 Å isn't the lowest that was found. A structure with one of the film's atoms moved by over 1.5 Å lies 0.80 eV lower, in rev-vdW-DF2 on the structures' mesh, and such structures weren't sought for themselves.", "rev-vdW-DF2": 0.16, "RPBE": 0.28, "r²SCAN+rVV10": 0.33}, {"member": "W at 0.0 and 4.4 Å in W(110)", "note": "At 0.0 Å the guest lies 1.3 Å off the site, beside or over the vacancy, rather than in it. At 4.4 Å the guest lies 1.3 Å off the site, beside or over the vacancy, rather than in it.", "rev-vdW-DF2": -1.63, "RPBE": -1.68, "BEEF-vdW": -1.84, "r²SCAN+rVV10": -1.91}, {"member": "W at 0.0 and 4.6 Å in W(100)", "note": "At 0.0 Å the guest lies 1.0 Å off the site, beside or over the vacancy, rather than in it. At 4.6 Å the guest lies 1.5 Å off the site, beside or over the vacancy, rather than in it. The state at 0.0 Å isn't the lowest that was found. A structure with the guest over 2.4 Å from the site lies 0.52 eV lower, in rev-vdW-DF2 on the structures' mesh, and such structures weren't sought for themselves. The state at 1.5 Å isn't the lowest that was found. A structure with one of the film's atoms moved by over 1.5 Å lies 1.28 eV lower, in rev-vdW-DF2 on the structures' mesh, and such structures weren't sought for themselves.", "rev-vdW-DF2": -3.24, "RPBE": -3.2, "BEEF-vdW": -3.4, "r²SCAN+rVV10": -3.64}, {"member": "W at 1.2 and 5.1 Å in tetragonal WSi₂(112)", "note": "At 1.2 Å the guest lies 1.3 Å off the site, beside or over the vacancy, rather than in it. At 5.1 Å the guest lies 1.2 Å off the site, beside or over the vacancy, rather than in it. The state at 1.2 Å has one of the film's atoms 1.5 Å off its site, so its energy includes that rearrangement. The state at 1.2 Å isn't the lowest that was found. A structure with one of the film's atoms moved by over 1.5 Å lies 0.58 eV lower, in rev-vdW-DF2 on the structures' mesh, and such structures weren't sought for themselves. The state at 3.1 Å has one of the film's atoms 1.2 Å off its site, so its energy includes that rearrangement. The state at 3.1 Å isn't the lowest that was found. A structure with one of the film's atoms moved by over 1.5 Å lies 0.55 eV lower, in rev-vdW-DF2 on the structures' mesh, and such structures weren't sought for themselves. The state at 5.1 Å isn't the lowest that was found. A structure with one of the film's atoms moved by over 1.5 Å lies 0.53 eV lower, in rev-vdW-DF2 on the structures' mesh, and such structures weren't sought for themselves.", "rev-vdW-DF2": -1.67, "RPBE": -1.63, "BEEF-vdW": -1.83, "r²SCAN+rVV10": -1.79}, {"member": "Zr at 1.1 and 4.6 Å in ZrSi₂(021)", "note": "At 1.1 Å the guest lies 2.3 Å off the site, beside or over the vacancy, rather than in it. At 4.6 Å the guest lies 1.9 Å off the site, beside or over the vacancy, rather than in it. The state at 1.1 Å isn't the lowest that was found. A structure with one of the film's atoms moved by over 1.5 Å lies 0.52 eV lower, in rev-vdW-DF2 on the structures' mesh, and such structures weren't sought for themselves.", "rev-vdW-DF2": -0.73, "RPBE": -0.75, "BEEF-vdW": -0.83, "r²SCAN+rVV10": -0.63}]}]}